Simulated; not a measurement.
{"series": "XPS shifts: added H atoms in amorphous In–Ga–Zn oxides with Ga:Zn = 1:1", "what_changes": "In's share of the cations, and the rate of cooling where the members' names differ in it", "about": "These values are gathered from the members' own records, and the series may have further members that aren't given here. A pair of members is compared in the methods that have both. The methods disagree on it if two put it in opposite orders, each by more than any stated margin, and it's otherwise too close to tell if one is within that margin. Signs are counted likewise. A percentage is null where the mean size is within the margin. Agreement between methods doesn't show that they're right.", "quantities": [{"quantity": "the mean over a film of the Ga 2p shift of a metal with a share of the trapped electrons at charge −1 (with two electrons trapped on metals), with the hole, in eV", "methods_and_checks": ["Plane-wave PAW DFT in VASP 6.6.1, with the potentials In_d, Ga_d_GW, Zn, O and H, at 450 eV, in a periodic amorphous cell of about 72 metal atoms, made self-consistent at the one k-point (¼, ¼, ¼). Each run begins with a rough one in PBEsol, which in a charged cell gives a BRMIX warning, as it starts from neutral atoms. Every run is a single point at a structure that r²SCAN relaxed in our DFT code, in a cell that a learned potential had quenched. A defect's structure is a minimum from a search about one site. It needn't be the lowest there, nor its charge the stable one. The cell has one defect for about 100 O, and a uniform background cancels any charge. Its O are matched to the perfect film's by the least movement, which also names any vacant site, and a distance from the defect is from the nearest of that site and its H. r²SCAN and LAK are meta-GGAs, and HSE06 is a screened hybrid. A shift is a core electron's binding energy, as XPS sees it, less its element's mean in the perfect cell. An initial-state shift has no hole, and is that of the depth of r²SCAN's 1s level, for the metals too. A shift with the hole comes from the cost in total energy of taking an electron from one atom's O 1s, In 3d, Ga 2p or Zn 2p shell and out of the cell, while the valence electrons relax, without spin, and the atoms and the other core electrons are held. That cost less the 1s level's depth is set against its mean over eight O, or two atoms of that metal, drawn at random from the perfect cell, and the difference is added to the initial-state shift. A defect's cell is aligned with the perfect one on the levels of the half of the atoms that lie furthest from the defect. The atoms described are any hydroxyl's O, the nearest metal to any H on metal and, where electrons are trapped, the nearby metal or pair of metals whose spheres gain most s electrons in r²SCAN. Beside an H, those must also match the metals that hold the electrons in our DFT code. If that leaves no O or no metal, the most changed one is added, which is that within 4 Å whose 1s level the defect moves most, up or down. In, Ga and Zn count as bonded to O within 2.65, 2.35 and 2.5 Å, and to H within 2.45, 2.2 and 2.25, and H to O within 1.3. An initial-state shift can have the wrong sign beside a defect: in our first 450 or so defects, r²SCAN's hole added 0.4 to 1.0 eV at a hydroxyl, and took 0.3 to 1.0 eV from a metal with trapped electrons, 0.2 ± 0.1 from a hydride's metal and 0.1 ± 0.2 from an O beside a vacancy. Beside a charged defect that was alone, with no free carriers, the shifts would be roughly 0.2 eV higher for each positive charge and lower for each negative one, which can be 100% of them, and that isn't added. The few drawn atoms leave the zero of the shifts with a hole unsure by about 0.04 eV, or 8% of a shift of 0.5 eV. In five defects' cells, a cutoff of 600 eV or four k-points moved r²SCAN's shifts by at most 0.01 eV, or 2% of their mean size. Between gases, such shifts were within about 5% of those of PySCF with all electrons, though each metal had only two or three gases. No larger cell was tried, and no second code has repeated a film. Against hydroxyls' measured O 1s shifts in eight crystalline hydroxides and oxyhydroxides, r²SCAN's were 14% (0.16 eV) off on average, mostly too small, which passes our bar of 25%. LAK's and HSE06's were 12% off. In amorphous InGaZnO₄, ZnGa₂O₄ and ZnAl₂O₄, seven separations of O 1s from a metal's line, less the same in that metal's own oxide, were 92% (0.23 eV) off in r²SCAN, which misses that bar, though the sources themselves scatter by 0.1 to 0.3 eV. The shifts of metal–metal bonds in GaSe and InSe had the right sign and were 33% too small, but are too few for a test. No shift at a vacancy or a hydride was checked. Sites with no such form, which can be most of them, give no value. Two sites that lead to one form count once, and a quantity is over those that have it in all its methods. The methods share their atoms, so they can agree on a difference that is only the sample's scatter."], "members": [{"member": "In:Ga:Zn = 0:1:1, cooled at 10 K/ps", "note": "Over 38 values, with a standard error of about 0.04. In 23, the form leaves a lasting rearrangement of the film. In 38, the form is of a sort that in HSE06 is almost never as stable as charge +1, except in Ga-rich films with no In. In 1, the form is shallow in r²SCAN, and may ionise in a larger cell. In 5, the form lies over another that a wider search found at its site.", "r²SCAN": -0.52, "LAK": -0.53, "HSE06": -0.58}, {"member": "In:Ga:Zn = 1:1:1, cooled at 10 K/ps", "note": "Over 18 values, with a standard error of about 0.06. In 5, the form lies over another that a wider search found at its site. In 18, the form is of a sort that in HSE06 is almost never as stable as charge +1, except in Ga-rich films with no In. In 9, the form leaves a lasting rearrangement of the film. In 5, the form is shallow in r²SCAN, and may ionise in a larger cell.", "r²SCAN": -0.53, "LAK": -0.58, "HSE06": -0.59}, {"member": "In:Ga:Zn = 2:1:1, cooled at 10 K/ps", "note": "Over 5 values, with a standard error of about 0.13. In 2, the form is shallow in r²SCAN, and may ionise in a larger cell. In 3, the form leaves a lasting rearrangement of the film. In 5, the form is of a sort that in HSE06 is almost never as stable as charge +1, except in Ga-rich films with no In. In 1, the form lies over another that a wider search found at its site. In 1, the form relaxes to another structure in HSE06.", "LAK": -0.48}, {"member": "In:Ga:Zn = 3:1:1, cooled at 10 K/ps", "note": "Over 9 values, with a standard error of about 0.07. In 9, the form is of a sort that in HSE06 is almost never as stable as charge +1, except in Ga-rich films with no In. In 5, the form is shallow in r²SCAN, and may ionise in a larger cell. In 6, the form leaves a lasting rearrangement of the film. In 4, the form lies over another that a wider search found at its site.", "r²SCAN": -0.62, "LAK": -0.67, "HSE06": -0.68}]}, {"quantity": "the mean over a film of the Ga 2p shift of the most changed metal within 4 Å at charge +1, with the hole, in eV", "methods_and_checks": ["Plane-wave PAW DFT in VASP 6.6.1, with the potentials In_d, Ga_d_GW, Zn, O and H, at 450 eV, in a periodic amorphous cell of about 72 metal atoms, made self-consistent at the one k-point (¼, ¼, ¼). Each run begins with a rough one in PBEsol, which in a charged cell gives a BRMIX warning, as it starts from neutral atoms. Every run is a single point at a structure that r²SCAN relaxed in our DFT code, in a cell that a learned potential had quenched. A defect's structure is a minimum from a search about one site. It needn't be the lowest there, nor its charge the stable one. The cell has one defect for about 100 O, and a uniform background cancels any charge. Its O are matched to the perfect film's by the least movement, which also names any vacant site, and a distance from the defect is from the nearest of that site and its H. r²SCAN and LAK are meta-GGAs, and HSE06 is a screened hybrid. A shift is a core electron's binding energy, as XPS sees it, less its element's mean in the perfect cell. An initial-state shift has no hole, and is that of the depth of r²SCAN's 1s level, for the metals too. A shift with the hole comes from the cost in total energy of taking an electron from one atom's O 1s, In 3d, Ga 2p or Zn 2p shell and out of the cell, while the valence electrons relax, without spin, and the atoms and the other core electrons are held. That cost less the 1s level's depth is set against its mean over eight O, or two atoms of that metal, drawn at random from the perfect cell, and the difference is added to the initial-state shift. A defect's cell is aligned with the perfect one on the levels of the half of the atoms that lie furthest from the defect. The atoms described are any hydroxyl's O, the nearest metal to any H on metal and, where electrons are trapped, the nearby metal or pair of metals whose spheres gain most s electrons in r²SCAN. Beside an H, those must also match the metals that hold the electrons in our DFT code. If that leaves no O or no metal, the most changed one is added, which is that within 4 Å whose 1s level the defect moves most, up or down. In, Ga and Zn count as bonded to O within 2.65, 2.35 and 2.5 Å, and to H within 2.45, 2.2 and 2.25, and H to O within 1.3. An initial-state shift can have the wrong sign beside a defect: in our first 450 or so defects, r²SCAN's hole added 0.4 to 1.0 eV at a hydroxyl, and took 0.3 to 1.0 eV from a metal with trapped electrons, 0.2 ± 0.1 from a hydride's metal and 0.1 ± 0.2 from an O beside a vacancy. Beside a charged defect that was alone, with no free carriers, the shifts would be roughly 0.2 eV higher for each positive charge and lower for each negative one, which can be 100% of them, and that isn't added. The few drawn atoms leave the zero of the shifts with a hole unsure by about 0.04 eV, or 8% of a shift of 0.5 eV. In five defects' cells, a cutoff of 600 eV or four k-points moved r²SCAN's shifts by at most 0.01 eV, or 2% of their mean size. Between gases, such shifts were within about 5% of those of PySCF with all electrons, though each metal had only two or three gases. No larger cell was tried, and no second code has repeated a film. Against hydroxyls' measured O 1s shifts in eight crystalline hydroxides and oxyhydroxides, r²SCAN's were 14% (0.16 eV) off on average, mostly too small, which passes our bar of 25%. LAK's and HSE06's were 12% off. In amorphous InGaZnO₄, ZnGa₂O₄ and ZnAl₂O₄, seven separations of O 1s from a metal's line, less the same in that metal's own oxide, were 92% (0.23 eV) off in r²SCAN, which misses that bar, though the sources themselves scatter by 0.1 to 0.3 eV. The shifts of metal–metal bonds in GaSe and InSe had the right sign and were 33% too small, but are too few for a test. No shift at a vacancy or a hydride was checked. Sites with no such form, which can be most of them, give no value. Two sites that lead to one form count once, and a quantity is over those that have it in all its methods. The methods share their atoms, so they can agree on a difference that is only the sample's scatter."], "members": [{"member": "In:Ga:Zn = 0:1:1, cooled at 10 K/ps", "note": "Over 18 values, with a standard error of about 0.07. In 7, the form leaves a lasting rearrangement of the film.", "LAK": 0.33, "HSE06": 0.33}, {"member": "In:Ga:Zn = 1:1:1, cooled at 10 K/ps", "note": "Over 26 values, with a standard error of about 0.05. In 8, the form leaves a lasting rearrangement of the film. In 4, the form lies over another that a wider search found at its site.", "r²SCAN": 0.28, "LAK": 0.28, "HSE06": 0.3}, {"member": "In:Ga:Zn = 2:1:1, cooled at 10 K/ps", "note": "Over 7 values, with a standard error of about 0.11. In 1, the form leaves a lasting rearrangement of the film. In 1, the form lies over another that a wider search found at its site.", "r²SCAN": 0.27}, {"member": "In:Ga:Zn = 3:1:1, cooled at 10 K/ps", "note": "Over 4 values, with a standard error of about 0.07. In 1, the form lies over another that a wider search found at its site.", "LAK": 0.16}, {"member": "In:Ga:Zn = 4:1:1, cooled at 10 K/ps", "note": "Over 4 values, with a standard error of about 0.25. In 1, the form leaves a lasting rearrangement of the film. In 1, the form relaxes to another structure in HSE06.", "HSE06": 0.2}]}, {"quantity": "the mean over a film of the Ga 2p shift of the nearest metal to an H on metal at charge −1, with the hole, in eV", "methods_and_checks": ["Plane-wave PAW DFT in VASP 6.6.1, with the potentials In_d, Ga_d_GW, Zn, O and H, at 450 eV, in a periodic amorphous cell of about 72 metal atoms, made self-consistent at the one k-point (¼, ¼, ¼). Each run begins with a rough one in PBEsol, which in a charged cell gives a BRMIX warning, as it starts from neutral atoms. Every run is a single point at a structure that r²SCAN relaxed in our DFT code, in a cell that a learned potential had quenched. A defect's structure is a minimum from a search about one site. It needn't be the lowest there, nor its charge the stable one. The cell has one defect for about 100 O, and a uniform background cancels any charge. Its O are matched to the perfect film's by the least movement, which also names any vacant site, and a distance from the defect is from the nearest of that site and its H. r²SCAN and LAK are meta-GGAs, and HSE06 is a screened hybrid. A shift is a core electron's binding energy, as XPS sees it, less its element's mean in the perfect cell. An initial-state shift has no hole, and is that of the depth of r²SCAN's 1s level, for the metals too. A shift with the hole comes from the cost in total energy of taking an electron from one atom's O 1s, In 3d, Ga 2p or Zn 2p shell and out of the cell, while the valence electrons relax, without spin, and the atoms and the other core electrons are held. That cost less the 1s level's depth is set against its mean over eight O, or two atoms of that metal, drawn at random from the perfect cell, and the difference is added to the initial-state shift. A defect's cell is aligned with the perfect one on the levels of the half of the atoms that lie furthest from the defect. The atoms described are any hydroxyl's O, the nearest metal to any H on metal and, where electrons are trapped, the nearby metal or pair of metals whose spheres gain most s electrons in r²SCAN. Beside an H, those must also match the metals that hold the electrons in our DFT code. If that leaves no O or no metal, the most changed one is added, which is that within 4 Å whose 1s level the defect moves most, up or down. In, Ga and Zn count as bonded to O within 2.65, 2.35 and 2.5 Å, and to H within 2.45, 2.2 and 2.25, and H to O within 1.3. An initial-state shift can have the wrong sign beside a defect: in our first 450 or so defects, r²SCAN's hole added 0.4 to 1.0 eV at a hydroxyl, and took 0.3 to 1.0 eV from a metal with trapped electrons, 0.2 ± 0.1 from a hydride's metal and 0.1 ± 0.2 from an O beside a vacancy. Beside a charged defect that was alone, with no free carriers, the shifts would be roughly 0.2 eV higher for each positive charge and lower for each negative one, which can be 100% of them, and that isn't added. The few drawn atoms leave the zero of the shifts with a hole unsure by about 0.04 eV, or 8% of a shift of 0.5 eV. In five defects' cells, a cutoff of 600 eV or four k-points moved r²SCAN's shifts by at most 0.01 eV, or 2% of their mean size. Between gases, such shifts were within about 5% of those of PySCF with all electrons, though each metal had only two or three gases. No larger cell was tried, and no second code has repeated a film. Against hydroxyls' measured O 1s shifts in eight crystalline hydroxides and oxyhydroxides, r²SCAN's were 14% (0.16 eV) off on average, mostly too small, which passes our bar of 25%. LAK's and HSE06's were 12% off. In amorphous InGaZnO₄, ZnGa₂O₄ and ZnAl₂O₄, seven separations of O 1s from a metal's line, less the same in that metal's own oxide, were 92% (0.23 eV) off in r²SCAN, which misses that bar, though the sources themselves scatter by 0.1 to 0.3 eV. The shifts of metal–metal bonds in GaSe and InSe had the right sign and were 33% too small, but are too few for a test. No shift at a vacancy or a hydride was checked. Sites with no such form, which can be most of them, give no value. Two sites that lead to one form count once, and a quantity is over those that have it in all its methods. The methods share their atoms, so they can agree on a difference that is only the sample's scatter."], "members": [{"member": "In:Ga:Zn = 0:1:1, cooled at 10 K/ps", "note": "Over 9 values, with a standard error of about 0.07. In 9, the form is of a sort that usually isn't the lowest at this charge. In 3, the form leaves a lasting rearrangement of the film. In 2, the form lies over another that a wider search found at its site."}, {"member": "In:Ga:Zn = 1:1:1, cooled at 10 K/ps", "note": "Over 18 values, with a standard error of about 0.06. In 18, the form is of a sort that usually isn't the lowest at this charge. In 3, the form relaxes to another structure in HSE06. In 5, the form leaves a lasting rearrangement of the film. In 2, the form lies over another that a wider search found at its site."}, {"member": "In:Ga:Zn = 2:1:1, cooled at 10 K/ps", "note": "Over 8 values, with a standard error of about 0.12. In 8, the form is of a sort that usually isn't the lowest at this charge. In 2, the form leaves a lasting rearrangement of the film."}]}, {"quantity": "the mean over a film of the O 1s shift of a hydroxyl's O at charge +1, with the hole, in eV", "methods_and_checks": ["Plane-wave PAW DFT in VASP 6.6.1, with the potentials In_d, Ga_d_GW, Zn, O and H, at 450 eV, in a periodic amorphous cell of about 72 metal atoms, made self-consistent at the one k-point (¼, ¼, ¼). Each run begins with a rough one in PBEsol, which in a charged cell gives a BRMIX warning, as it starts from neutral atoms. Every run is a single point at a structure that r²SCAN relaxed in our DFT code, in a cell that a learned potential had quenched. A defect's structure is a minimum from a search about one site. It needn't be the lowest there, nor its charge the stable one. The cell has one defect for about 100 O, and a uniform background cancels any charge. Its O are matched to the perfect film's by the least movement, which also names any vacant site, and a distance from the defect is from the nearest of that site and its H. r²SCAN and LAK are meta-GGAs, and HSE06 is a screened hybrid. A shift is a core electron's binding energy, as XPS sees it, less its element's mean in the perfect cell. An initial-state shift has no hole, and is that of the depth of r²SCAN's 1s level, for the metals too. A shift with the hole comes from the cost in total energy of taking an electron from one atom's O 1s, In 3d, Ga 2p or Zn 2p shell and out of the cell, while the valence electrons relax, without spin, and the atoms and the other core electrons are held. That cost less the 1s level's depth is set against its mean over eight O, or two atoms of that metal, drawn at random from the perfect cell, and the difference is added to the initial-state shift. A defect's cell is aligned with the perfect one on the levels of the half of the atoms that lie furthest from the defect. The atoms described are any hydroxyl's O, the nearest metal to any H on metal and, where electrons are trapped, the nearby metal or pair of metals whose spheres gain most s electrons in r²SCAN. Beside an H, those must also match the metals that hold the electrons in our DFT code. If that leaves no O or no metal, the most changed one is added, which is that within 4 Å whose 1s level the defect moves most, up or down. In, Ga and Zn count as bonded to O within 2.65, 2.35 and 2.5 Å, and to H within 2.45, 2.2 and 2.25, and H to O within 1.3. An initial-state shift can have the wrong sign beside a defect: in our first 450 or so defects, r²SCAN's hole added 0.4 to 1.0 eV at a hydroxyl, and took 0.3 to 1.0 eV from a metal with trapped electrons, 0.2 ± 0.1 from a hydride's metal and 0.1 ± 0.2 from an O beside a vacancy. Beside a charged defect that was alone, with no free carriers, the shifts would be roughly 0.2 eV higher for each positive charge and lower for each negative one, which can be 100% of them, and that isn't added. The few drawn atoms leave the zero of the shifts with a hole unsure by about 0.04 eV, or 8% of a shift of 0.5 eV. In five defects' cells, a cutoff of 600 eV or four k-points moved r²SCAN's shifts by at most 0.01 eV, or 2% of their mean size. Between gases, such shifts were within about 5% of those of PySCF with all electrons, though each metal had only two or three gases. No larger cell was tried, and no second code has repeated a film. Against hydroxyls' measured O 1s shifts in eight crystalline hydroxides and oxyhydroxides, r²SCAN's were 14% (0.16 eV) off on average, mostly too small, which passes our bar of 25%. LAK's and HSE06's were 12% off. In amorphous InGaZnO₄, ZnGa₂O₄ and ZnAl₂O₄, seven separations of O 1s from a metal's line, less the same in that metal's own oxide, were 92% (0.23 eV) off in r²SCAN, which misses that bar, though the sources themselves scatter by 0.1 to 0.3 eV. The shifts of metal–metal bonds in GaSe and InSe had the right sign and were 33% too small, but are too few for a test. No shift at a vacancy or a hydride was checked. Sites with no such form, which can be most of them, give no value. Two sites that lead to one form count once, and a quantity is over those that have it in all its methods. The methods share their atoms, so they can agree on a difference that is only the sample's scatter."], "members": [{"member": "In:Ga:Zn = 0:1:1, cooled at 10 K/ps", "note": "Over 32 values, with a standard error of about 0.06. In 12, the form leaves a lasting rearrangement of the film. In 2, the form lies over another that a wider search found at its site.", "r²SCAN": 1.47, "LAK": 1.59, "HSE06": 1.5}, {"member": "In:Ga:Zn = 1:1:1, cooled at 10 K/ps", "note": "Over 66 values, with a standard error of about 0.05. In 13, the form lies over another that a wider search found at its site. In 21, the form leaves a lasting rearrangement of the film. In 1, the form relaxes to another structure in HSE06.", "r²SCAN": 1.4, "LAK": 1.53, "HSE06": 1.41}, {"member": "In:Ga:Zn = 2:1:1, cooled at 10 K/ps", "note": "Over 33 values, with a standard error of about 0.07. In 7, the form leaves a lasting rearrangement of the film. In 1, the form relaxes to another structure in HSE06. In 4, the form lies over another that a wider search found at its site.", "r²SCAN": 1.61, "LAK": 1.74, "HSE06": 1.63}, {"member": "In:Ga:Zn = 3:1:1, cooled at 10 K/ps", "note": "Over 32 values, with a standard error of about 0.06. In 3, the form lies over another that a wider search found at its site. In 5, the form leaves a lasting rearrangement of the film. In 1, the form relaxes to another structure in HSE06.", "r²SCAN": 1.52, "LAK": 1.65, "HSE06": 1.53}, {"member": "In:Ga:Zn = 4:1:1, cooled at 10 K/ps", "note": "Over 30 values, with a standard error of about 0.08. In 8, the form leaves a lasting rearrangement of the film. In 3, the form relaxes to another structure in HSE06. In 6, the form lies over another that a wider search found at its site.", "r²SCAN": 1.56, "LAK": 1.69, "HSE06": 1.57}, {"member": "In:Ga:Zn = 10:1:1, cooled at 30 K/ps", "note": "Over 28 values, with a standard error of about 0.07. In 11, the form leaves a lasting rearrangement of the film. In 3, the form relaxes to another structure in HSE06. In 4, the form lies over another that a wider search found at its site.", "r²SCAN": 1.55, "LAK": 1.69, "HSE06": 1.55}], "agreement": {"all methods": {"on_each_member's_sign": {"agree": 6, "disagree": 0}, "on_each_pair's_order": {"agree": 5, "disagree": 0}}, "LAK against r²SCAN": {"on_each_member's_sign": {"agree": 6, "disagree": 0}, "on_each_pair's_order": {"agree": 5, "disagree": 0}, "mean_absolute_difference_as_percent_of_the_mean_size": 8.6, "mean_absolute_difference_in_changes_between_members_as_percent_of_their_mean_size": null}, "HSE06 against r²SCAN": {"on_each_member's_sign": {"agree": 6, "disagree": 0}, "on_each_pair's_order": {"agree": 5, "disagree": 0}, "mean_difference": 0.0133, "mean_absolute_difference_as_percent_of_the_mean_size": 0.9, "mean_absolute_difference_in_changes_between_members_as_percent_of_their_mean_size": null}}}, {"quantity": "the mean over a film of the O 1s shift of a hydroxyl's O at charge −1 (with two electrons trapped on metals), with the hole, in eV", "methods_and_checks": ["Plane-wave PAW DFT in VASP 6.6.1, with the potentials In_d, Ga_d_GW, Zn, O and H, at 450 eV, in a periodic amorphous cell of about 72 metal atoms, made self-consistent at the one k-point (¼, ¼, ¼). Each run begins with a rough one in PBEsol, which in a charged cell gives a BRMIX warning, as it starts from neutral atoms. Every run is a single point at a structure that r²SCAN relaxed in our DFT code, in a cell that a learned potential had quenched. A defect's structure is a minimum from a search about one site. It needn't be the lowest there, nor its charge the stable one. The cell has one defect for about 100 O, and a uniform background cancels any charge. Its O are matched to the perfect film's by the least movement, which also names any vacant site, and a distance from the defect is from the nearest of that site and its H. r²SCAN and LAK are meta-GGAs, and HSE06 is a screened hybrid. A shift is a core electron's binding energy, as XPS sees it, less its element's mean in the perfect cell. An initial-state shift has no hole, and is that of the depth of r²SCAN's 1s level, for the metals too. A shift with the hole comes from the cost in total energy of taking an electron from one atom's O 1s, In 3d, Ga 2p or Zn 2p shell and out of the cell, while the valence electrons relax, without spin, and the atoms and the other core electrons are held. That cost less the 1s level's depth is set against its mean over eight O, or two atoms of that metal, drawn at random from the perfect cell, and the difference is added to the initial-state shift. A defect's cell is aligned with the perfect one on the levels of the half of the atoms that lie furthest from the defect. The atoms described are any hydroxyl's O, the nearest metal to any H on metal and, where electrons are trapped, the nearby metal or pair of metals whose spheres gain most s electrons in r²SCAN. Beside an H, those must also match the metals that hold the electrons in our DFT code. If that leaves no O or no metal, the most changed one is added, which is that within 4 Å whose 1s level the defect moves most, up or down. In, Ga and Zn count as bonded to O within 2.65, 2.35 and 2.5 Å, and to H within 2.45, 2.2 and 2.25, and H to O within 1.3. An initial-state shift can have the wrong sign beside a defect: in our first 450 or so defects, r²SCAN's hole added 0.4 to 1.0 eV at a hydroxyl, and took 0.3 to 1.0 eV from a metal with trapped electrons, 0.2 ± 0.1 from a hydride's metal and 0.1 ± 0.2 from an O beside a vacancy. Beside a charged defect that was alone, with no free carriers, the shifts would be roughly 0.2 eV higher for each positive charge and lower for each negative one, which can be 100% of them, and that isn't added. The few drawn atoms leave the zero of the shifts with a hole unsure by about 0.04 eV, or 8% of a shift of 0.5 eV. In five defects' cells, a cutoff of 600 eV or four k-points moved r²SCAN's shifts by at most 0.01 eV, or 2% of their mean size. Between gases, such shifts were within about 5% of those of PySCF with all electrons, though each metal had only two or three gases. No larger cell was tried, and no second code has repeated a film. Against hydroxyls' measured O 1s shifts in eight crystalline hydroxides and oxyhydroxides, r²SCAN's were 14% (0.16 eV) off on average, mostly too small, which passes our bar of 25%. LAK's and HSE06's were 12% off. In amorphous InGaZnO₄, ZnGa₂O₄ and ZnAl₂O₄, seven separations of O 1s from a metal's line, less the same in that metal's own oxide, were 92% (0.23 eV) off in r²SCAN, which misses that bar, though the sources themselves scatter by 0.1 to 0.3 eV. The shifts of metal–metal bonds in GaSe and InSe had the right sign and were 33% too small, but are too few for a test. No shift at a vacancy or a hydride was checked. Sites with no such form, which can be most of them, give no value. Two sites that lead to one form count once, and a quantity is over those that have it in all its methods. The methods share their atoms, so they can agree on a difference that is only the sample's scatter."], "members": [{"member": "In:Ga:Zn = 0:1:1, cooled at 10 K/ps", "note": "Over 33 values, with a standard error of about 0.08. In 21, the form leaves a lasting rearrangement of the film. In 33, the form is of a sort that in HSE06 is almost never as stable as charge +1, except in Ga-rich films with no In. In 6, the form lies over another that a wider search found at its site. In 2, the form is shallow in r²SCAN, and may ionise in a larger cell.", "r²SCAN": 0.82, "LAK": 0.92, "HSE06": 0.82}, {"member": "In:Ga:Zn = 1:1:1, cooled at 10 K/ps", "note": "Over 64 values, with a standard error of about 0.06. In 30, the form is shallow in r²SCAN, and may ionise in a larger cell. In 41, the form leaves a lasting rearrangement of the film. In 15, the form lies over another that a wider search found at its site. In 64, the form is of a sort that in HSE06 is almost never as stable as charge +1, except in Ga-rich films with no In. In 4, the form relaxes to another structure in HSE06.", "r²SCAN": 1.1, "LAK": 1.21, "HSE06": 1.08}, {"member": "In:Ga:Zn = 2:1:1, cooled at 10 K/ps", "note": "Over 33 values, with a standard error of about 0.10. In 20, the form is shallow in r²SCAN, and may ionise in a larger cell. In 17, the form leaves a lasting rearrangement of the film. In 33, the form is of a sort that in HSE06 is almost never as stable as charge +1, except in Ga-rich films with no In. In 5, the form lies over another that a wider search found at its site. In 5, the form relaxes to another structure in HSE06.", "r²SCAN": 1.11, "LAK": 1.22, "HSE06": 1.09}, {"member": "In:Ga:Zn = 3:1:1, cooled at 10 K/ps", "note": "Over 33 values, with a standard error of about 0.09. In 33, the form is of a sort that in HSE06 is almost never as stable as charge +1, except in Ga-rich films with no In. In 19, the form is shallow in r²SCAN, and may ionise in a larger cell. In 18, the form leaves a lasting rearrangement of the film. In 9, the form lies over another that a wider search found at its site. In 1, the form relaxes to another structure in HSE06.", "r²SCAN": 1.11, "LAK": 1.22, "HSE06": 1.09}, {"member": "In:Ga:Zn = 4:1:1, cooled at 10 K/ps", "note": "Over 30 values, with a standard error of about 0.10. In 15, the form is shallow in r²SCAN, and may ionise in a larger cell. In 30, the form is of a sort that in HSE06 is almost never as stable as charge +1, except in Ga-rich films with no In. In 16, the form leaves a lasting rearrangement of the film. In 4, the form lies over another that a wider search found at its site. In 3, the form relaxes to another structure in HSE06.", "r²SCAN": 1.22, "LAK": 1.33, "HSE06": 1.2}, {"member": "In:Ga:Zn = 10:1:1, cooled at 30 K/ps", "note": "Over 30 values, with a standard error of about 0.09. In 23, the form is shallow in r²SCAN, and may ionise in a larger cell. In 30, the form is of a sort that in HSE06 is almost never as stable as charge +1, except in Ga-rich films with no In. In 18, the form leaves a lasting rearrangement of the film. In 2, the form relaxes to another structure in HSE06. In 5, the form lies over another that a wider search found at its site.", "r²SCAN": 1.3, "LAK": 1.41, "HSE06": 1.27}], "agreement": {"all methods": {"on_each_member's_sign": {"agree": 6, "disagree": 0}, "on_each_pair's_order": {"agree": 8, "disagree": 0, "too_close_to_tell": 7}}, "LAK against r²SCAN": {"on_each_member's_sign": {"agree": 6, "disagree": 0}, "on_each_pair's_order": {"agree": 8, "disagree": 0, "too_close_to_tell": 7}, "mean_difference": 0.108, "mean_absolute_difference_as_percent_of_the_mean_size": 9.8, "mean_absolute_difference_in_changes_between_members_as_percent_of_their_mean_size": 1.8}, "HSE06 against r²SCAN": {"on_each_member's_sign": {"agree": 6, "disagree": 0}, "on_each_pair's_order": {"agree": 8, "disagree": 0, "too_close_to_tell": 7}, "mean_difference": -0.0183, "mean_absolute_difference_as_percent_of_the_mean_size": 1.7, "mean_absolute_difference_in_changes_between_members_as_percent_of_their_mean_size": 5.4}}}, {"quantity": "the mean over a film of the O 1s shift of the most changed O within 4 Å at charge −1, with the hole, in eV", "methods_and_checks": ["Plane-wave PAW DFT in VASP 6.6.1, with the potentials In_d, Ga_d_GW, Zn, O and H, at 450 eV, in a periodic amorphous cell of about 72 metal atoms, made self-consistent at the one k-point (¼, ¼, ¼). Each run begins with a rough one in PBEsol, which in a charged cell gives a BRMIX warning, as it starts from neutral atoms. Every run is a single point at a structure that r²SCAN relaxed in our DFT code, in a cell that a learned potential had quenched. A defect's structure is a minimum from a search about one site. It needn't be the lowest there, nor its charge the stable one. The cell has one defect for about 100 O, and a uniform background cancels any charge. Its O are matched to the perfect film's by the least movement, which also names any vacant site, and a distance from the defect is from the nearest of that site and its H. r²SCAN and LAK are meta-GGAs, and HSE06 is a screened hybrid. A shift is a core electron's binding energy, as XPS sees it, less its element's mean in the perfect cell. An initial-state shift has no hole, and is that of the depth of r²SCAN's 1s level, for the metals too. A shift with the hole comes from the cost in total energy of taking an electron from one atom's O 1s, In 3d, Ga 2p or Zn 2p shell and out of the cell, while the valence electrons relax, without spin, and the atoms and the other core electrons are held. That cost less the 1s level's depth is set against its mean over eight O, or two atoms of that metal, drawn at random from the perfect cell, and the difference is added to the initial-state shift. A defect's cell is aligned with the perfect one on the levels of the half of the atoms that lie furthest from the defect. The atoms described are any hydroxyl's O, the nearest metal to any H on metal and, where electrons are trapped, the nearby metal or pair of metals whose spheres gain most s electrons in r²SCAN. Beside an H, those must also match the metals that hold the electrons in our DFT code. If that leaves no O or no metal, the most changed one is added, which is that within 4 Å whose 1s level the defect moves most, up or down. In, Ga and Zn count as bonded to O within 2.65, 2.35 and 2.5 Å, and to H within 2.45, 2.2 and 2.25, and H to O within 1.3. An initial-state shift can have the wrong sign beside a defect: in our first 450 or so defects, r²SCAN's hole added 0.4 to 1.0 eV at a hydroxyl, and took 0.3 to 1.0 eV from a metal with trapped electrons, 0.2 ± 0.1 from a hydride's metal and 0.1 ± 0.2 from an O beside a vacancy. Beside a charged defect that was alone, with no free carriers, the shifts would be roughly 0.2 eV higher for each positive charge and lower for each negative one, which can be 100% of them, and that isn't added. The few drawn atoms leave the zero of the shifts with a hole unsure by about 0.04 eV, or 8% of a shift of 0.5 eV. In five defects' cells, a cutoff of 600 eV or four k-points moved r²SCAN's shifts by at most 0.01 eV, or 2% of their mean size. Between gases, such shifts were within about 5% of those of PySCF with all electrons, though each metal had only two or three gases. No larger cell was tried, and no second code has repeated a film. Against hydroxyls' measured O 1s shifts in eight crystalline hydroxides and oxyhydroxides, r²SCAN's were 14% (0.16 eV) off on average, mostly too small, which passes our bar of 25%. LAK's and HSE06's were 12% off. In amorphous InGaZnO₄, ZnGa₂O₄ and ZnAl₂O₄, seven separations of O 1s from a metal's line, less the same in that metal's own oxide, were 92% (0.23 eV) off in r²SCAN, which misses that bar, though the sources themselves scatter by 0.1 to 0.3 eV. The shifts of metal–metal bonds in GaSe and InSe had the right sign and were 33% too small, but are too few for a test. No shift at a vacancy or a hydride was checked. Sites with no such form, which can be most of them, give no value. Two sites that lead to one form count once, and a quantity is over those that have it in all its methods. The methods share their atoms, so they can agree on a difference that is only the sample's scatter."], "members": [{"member": "In:Ga:Zn = 0:1:1, cooled at 10 K/ps", "note": "Over 34 values, with a standard error of about 0.08. In 9, the form leaves a lasting rearrangement of the film. In 34, the form is of a sort that usually isn't the lowest at this charge. In 1, the form relaxes to another structure in HSE06. In 2, the form lies over another that a wider search found at its site.", "LAK": -0.4, "HSE06": -0.4}, {"member": "In:Ga:Zn = 1:1:1, cooled at 10 K/ps", "note": "Over 66 values, with a standard error of about 0.06. In 5, the form lies over another that a wider search found at its site. In 66, the form is of a sort that usually isn't the lowest at this charge. In 22, the form leaves a lasting rearrangement of the film. In 3, the form relaxes to another structure in HSE06."}, {"member": "In:Ga:Zn = 2:1:1, cooled at 10 K/ps", "note": "Over 32 values, with a standard error of about 0.07. In 9, the form leaves a lasting rearrangement of the film. In 32, the form is of a sort that usually isn't the lowest at this charge. In 1, the form relaxes to another structure in HSE06.", "LAK": -0.4}, {"member": "In:Ga:Zn = 3:1:1, cooled at 10 K/ps", "note": "Over 32 values, with a standard error of about 0.07. In 12, the form leaves a lasting rearrangement of the film. In 32, the form is of a sort that usually isn't the lowest at this charge. In 1, the form lies over another that a wider search found at its site. In 1, the form relaxes to another structure in HSE06."}, {"member": "In:Ga:Zn = 4:1:1, cooled at 10 K/ps", "note": "Over 28 values, with a standard error of about 0.08. In 28, the form is of a sort that usually isn't the lowest at this charge. In 2, the form relaxes to another structure in HSE06. In 9, the form leaves a lasting rearrangement of the film.", "r²SCAN": -0.3}, {"member": "In:Ga:Zn = 10:1:1, cooled at 30 K/ps", "note": "Over 28 values, with a standard error of about 0.08. In 28, the form is of a sort that usually isn't the lowest at this charge. In 7, the form leaves a lasting rearrangement of the film. In 4, the form relaxes to another structure in HSE06. In 1, the form lies over another that a wider search found at its site."}]}, {"quantity": "the mean over a film of the Zn 2p shift of a metal with a share of the trapped electrons at charge −1 (with two electrons trapped on metals), with the hole, in eV", "methods_and_checks": ["Plane-wave PAW DFT in VASP 6.6.1, with the potentials In_d, Ga_d_GW, Zn, O and H, at 450 eV, in a periodic amorphous cell of about 72 metal atoms, made self-consistent at the one k-point (¼, ¼, ¼). Each run begins with a rough one in PBEsol, which in a charged cell gives a BRMIX warning, as it starts from neutral atoms. Every run is a single point at a structure that r²SCAN relaxed in our DFT code, in a cell that a learned potential had quenched. A defect's structure is a minimum from a search about one site. It needn't be the lowest there, nor its charge the stable one. The cell has one defect for about 100 O, and a uniform background cancels any charge. Its O are matched to the perfect film's by the least movement, which also names any vacant site, and a distance from the defect is from the nearest of that site and its H. r²SCAN and LAK are meta-GGAs, and HSE06 is a screened hybrid. A shift is a core electron's binding energy, as XPS sees it, less its element's mean in the perfect cell. An initial-state shift has no hole, and is that of the depth of r²SCAN's 1s level, for the metals too. A shift with the hole comes from the cost in total energy of taking an electron from one atom's O 1s, In 3d, Ga 2p or Zn 2p shell and out of the cell, while the valence electrons relax, without spin, and the atoms and the other core electrons are held. That cost less the 1s level's depth is set against its mean over eight O, or two atoms of that metal, drawn at random from the perfect cell, and the difference is added to the initial-state shift. A defect's cell is aligned with the perfect one on the levels of the half of the atoms that lie furthest from the defect. The atoms described are any hydroxyl's O, the nearest metal to any H on metal and, where electrons are trapped, the nearby metal or pair of metals whose spheres gain most s electrons in r²SCAN. Beside an H, those must also match the metals that hold the electrons in our DFT code. If that leaves no O or no metal, the most changed one is added, which is that within 4 Å whose 1s level the defect moves most, up or down. In, Ga and Zn count as bonded to O within 2.65, 2.35 and 2.5 Å, and to H within 2.45, 2.2 and 2.25, and H to O within 1.3. An initial-state shift can have the wrong sign beside a defect: in our first 450 or so defects, r²SCAN's hole added 0.4 to 1.0 eV at a hydroxyl, and took 0.3 to 1.0 eV from a metal with trapped electrons, 0.2 ± 0.1 from a hydride's metal and 0.1 ± 0.2 from an O beside a vacancy. Beside a charged defect that was alone, with no free carriers, the shifts would be roughly 0.2 eV higher for each positive charge and lower for each negative one, which can be 100% of them, and that isn't added. The few drawn atoms leave the zero of the shifts with a hole unsure by about 0.04 eV, or 8% of a shift of 0.5 eV. In five defects' cells, a cutoff of 600 eV or four k-points moved r²SCAN's shifts by at most 0.01 eV, or 2% of their mean size. Between gases, such shifts were within about 5% of those of PySCF with all electrons, though each metal had only two or three gases. No larger cell was tried, and no second code has repeated a film. Against hydroxyls' measured O 1s shifts in eight crystalline hydroxides and oxyhydroxides, r²SCAN's were 14% (0.16 eV) off on average, mostly too small, which passes our bar of 25%. LAK's and HSE06's were 12% off. In amorphous InGaZnO₄, ZnGa₂O₄ and ZnAl₂O₄, seven separations of O 1s from a metal's line, less the same in that metal's own oxide, were 92% (0.23 eV) off in r²SCAN, which misses that bar, though the sources themselves scatter by 0.1 to 0.3 eV. The shifts of metal–metal bonds in GaSe and InSe had the right sign and were 33% too small, but are too few for a test. No shift at a vacancy or a hydride was checked. Sites with no such form, which can be most of them, give no value. Two sites that lead to one form count once, and a quantity is over those that have it in all its methods. The methods share their atoms, so they can agree on a difference that is only the sample's scatter."], "members": [{"member": "In:Ga:Zn = 0:1:1, cooled at 10 K/ps", "note": "Over 27 values, with a standard error of about 0.07. In 7, the form lies over another that a wider search found at its site. In 27, the form is of a sort that in HSE06 is almost never as stable as charge +1, except in Ga-rich films with no In. In 3, the form is shallow in r²SCAN, and may ionise in a larger cell. In 19, the form leaves a lasting rearrangement of the film.", "r²SCAN": -0.09, "HSE06": -0.16}, {"member": "In:Ga:Zn = 1:1:1, cooled at 10 K/ps", "note": "Over 24 values, with a standard error of about 0.07. In 5, the form lies over another that a wider search found at its site. In 24, the form is of a sort that in HSE06 is almost never as stable as charge +1, except in Ga-rich films with no In. In 10, the form is shallow in r²SCAN, and may ionise in a larger cell. In 13, the form leaves a lasting rearrangement of the film. In 1, the form relaxes to another structure in HSE06.", "r²SCAN": -0.1}, {"member": "In:Ga:Zn = 3:1:1, cooled at 10 K/ps", "note": "Over 8 values, with a standard error of about 0.07. In 6, the form is shallow in r²SCAN, and may ionise in a larger cell. In 8, the form is of a sort that in HSE06 is almost never as stable as charge +1, except in Ga-rich films with no In. In 2, the form lies over another that a wider search found at its site. In 1, the form relaxes to another structure in HSE06. In 3, the form leaves a lasting rearrangement of the film.", "r²SCAN": -0.01, "LAK": -0.07, "HSE06": -0.1}, {"member": "In:Ga:Zn = 4:1:1, cooled at 10 K/ps", "note": "Over 4 values, with a standard error of about 0.11. In 4, the form is shallow in r²SCAN, and may ionise in a larger cell. In 4, the form is of a sort that in HSE06 is almost never as stable as charge +1, except in Ga-rich films with no In. In 1, the form leaves a lasting rearrangement of the film.", "r²SCAN": -0.2, "LAK": -0.3}]}, {"quantity": "the mean over a film of the Zn 2p shift of the most changed metal within 4 Å at charge +1, with the hole, in eV", "methods_and_checks": ["Plane-wave PAW DFT in VASP 6.6.1, with the potentials In_d, Ga_d_GW, Zn, O and H, at 450 eV, in a periodic amorphous cell of about 72 metal atoms, made self-consistent at the one k-point (¼, ¼, ¼). Each run begins with a rough one in PBEsol, which in a charged cell gives a BRMIX warning, as it starts from neutral atoms. Every run is a single point at a structure that r²SCAN relaxed in our DFT code, in a cell that a learned potential had quenched. A defect's structure is a minimum from a search about one site. It needn't be the lowest there, nor its charge the stable one. The cell has one defect for about 100 O, and a uniform background cancels any charge. Its O are matched to the perfect film's by the least movement, which also names any vacant site, and a distance from the defect is from the nearest of that site and its H. r²SCAN and LAK are meta-GGAs, and HSE06 is a screened hybrid. A shift is a core electron's binding energy, as XPS sees it, less its element's mean in the perfect cell. An initial-state shift has no hole, and is that of the depth of r²SCAN's 1s level, for the metals too. A shift with the hole comes from the cost in total energy of taking an electron from one atom's O 1s, In 3d, Ga 2p or Zn 2p shell and out of the cell, while the valence electrons relax, without spin, and the atoms and the other core electrons are held. That cost less the 1s level's depth is set against its mean over eight O, or two atoms of that metal, drawn at random from the perfect cell, and the difference is added to the initial-state shift. A defect's cell is aligned with the perfect one on the levels of the half of the atoms that lie furthest from the defect. The atoms described are any hydroxyl's O, the nearest metal to any H on metal and, where electrons are trapped, the nearby metal or pair of metals whose spheres gain most s electrons in r²SCAN. Beside an H, those must also match the metals that hold the electrons in our DFT code. If that leaves no O or no metal, the most changed one is added, which is that within 4 Å whose 1s level the defect moves most, up or down. In, Ga and Zn count as bonded to O within 2.65, 2.35 and 2.5 Å, and to H within 2.45, 2.2 and 2.25, and H to O within 1.3. An initial-state shift can have the wrong sign beside a defect: in our first 450 or so defects, r²SCAN's hole added 0.4 to 1.0 eV at a hydroxyl, and took 0.3 to 1.0 eV from a metal with trapped electrons, 0.2 ± 0.1 from a hydride's metal and 0.1 ± 0.2 from an O beside a vacancy. Beside a charged defect that was alone, with no free carriers, the shifts would be roughly 0.2 eV higher for each positive charge and lower for each negative one, which can be 100% of them, and that isn't added. The few drawn atoms leave the zero of the shifts with a hole unsure by about 0.04 eV, or 8% of a shift of 0.5 eV. In five defects' cells, a cutoff of 600 eV or four k-points moved r²SCAN's shifts by at most 0.01 eV, or 2% of their mean size. Between gases, such shifts were within about 5% of those of PySCF with all electrons, though each metal had only two or three gases. No larger cell was tried, and no second code has repeated a film. Against hydroxyls' measured O 1s shifts in eight crystalline hydroxides and oxyhydroxides, r²SCAN's were 14% (0.16 eV) off on average, mostly too small, which passes our bar of 25%. LAK's and HSE06's were 12% off. In amorphous InGaZnO₄, ZnGa₂O₄ and ZnAl₂O₄, seven separations of O 1s from a metal's line, less the same in that metal's own oxide, were 92% (0.23 eV) off in r²SCAN, which misses that bar, though the sources themselves scatter by 0.1 to 0.3 eV. The shifts of metal–metal bonds in GaSe and InSe had the right sign and were 33% too small, but are too few for a test. No shift at a vacancy or a hydride was checked. Sites with no such form, which can be most of them, give no value. Two sites that lead to one form count once, and a quantity is over those that have it in all its methods. The methods share their atoms, so they can agree on a difference that is only the sample's scatter."], "members": [{"member": "In:Ga:Zn = 0:1:1, cooled at 10 K/ps", "note": "Over 14 values, with a standard error of about 0.10. In 5, the form leaves a lasting rearrangement of the film. In 2, the form lies over another that a wider search found at its site.", "r²SCAN": 0.37, "LAK": 0.37}, {"member": "In:Ga:Zn = 1:1:1, cooled at 10 K/ps", "note": "Over 27 values, with a standard error of about 0.06. In 8, the form lies over another that a wider search found at its site. In 9, the form leaves a lasting rearrangement of the film. In 1, the form relaxes to another structure in HSE06."}, {"member": "In:Ga:Zn = 2:1:1, cooled at 10 K/ps", "note": "Over 7 values, with a standard error of about 0.09. In 2, the form leaves a lasting rearrangement of the film. In 1, the form relaxes to another structure in HSE06.", "r²SCAN": 0.23, "LAK": 0.24}, {"member": "In:Ga:Zn = 3:1:1, cooled at 10 K/ps", "note": "Over 6 values, with a standard error of about 0.04. In 1, the form lies over another that a wider search found at its site. In 1, the form leaves a lasting rearrangement of the film.", "r²SCAN": 0.34, "HSE06": 0.35}, {"member": "In:Ga:Zn = 4:1:1, cooled at 10 K/ps", "note": "Over 4 values, with a standard error of about 0.21. In 1, the form leaves a lasting rearrangement of the film. In 2, the form lies over another that a wider search found at its site.", "r²SCAN": -0.01, "LAK": -0.04, "HSE06": -0.01}, {"member": "In:Ga:Zn = 10:1:1, cooled at 30 K/ps", "note": "Over 5 values, with a standard error of about 0.08.", "LAK": 0.33, "HSE06": 0.33}]}, {"quantity": "the mean over a film of the Zn 2p shift of the nearest metal to an H on metal at charge −1, with the hole, in eV", "methods_and_checks": ["Plane-wave PAW DFT in VASP 6.6.1, with the potentials In_d, Ga_d_GW, Zn, O and H, at 450 eV, in a periodic amorphous cell of about 72 metal atoms, made self-consistent at the one k-point (¼, ¼, ¼). Each run begins with a rough one in PBEsol, which in a charged cell gives a BRMIX warning, as it starts from neutral atoms. Every run is a single point at a structure that r²SCAN relaxed in our DFT code, in a cell that a learned potential had quenched. A defect's structure is a minimum from a search about one site. It needn't be the lowest there, nor its charge the stable one. The cell has one defect for about 100 O, and a uniform background cancels any charge. Its O are matched to the perfect film's by the least movement, which also names any vacant site, and a distance from the defect is from the nearest of that site and its H. r²SCAN and LAK are meta-GGAs, and HSE06 is a screened hybrid. A shift is a core electron's binding energy, as XPS sees it, less its element's mean in the perfect cell. An initial-state shift has no hole, and is that of the depth of r²SCAN's 1s level, for the metals too. A shift with the hole comes from the cost in total energy of taking an electron from one atom's O 1s, In 3d, Ga 2p or Zn 2p shell and out of the cell, while the valence electrons relax, without spin, and the atoms and the other core electrons are held. That cost less the 1s level's depth is set against its mean over eight O, or two atoms of that metal, drawn at random from the perfect cell, and the difference is added to the initial-state shift. A defect's cell is aligned with the perfect one on the levels of the half of the atoms that lie furthest from the defect. The atoms described are any hydroxyl's O, the nearest metal to any H on metal and, where electrons are trapped, the nearby metal or pair of metals whose spheres gain most s electrons in r²SCAN. Beside an H, those must also match the metals that hold the electrons in our DFT code. If that leaves no O or no metal, the most changed one is added, which is that within 4 Å whose 1s level the defect moves most, up or down. In, Ga and Zn count as bonded to O within 2.65, 2.35 and 2.5 Å, and to H within 2.45, 2.2 and 2.25, and H to O within 1.3. An initial-state shift can have the wrong sign beside a defect: in our first 450 or so defects, r²SCAN's hole added 0.4 to 1.0 eV at a hydroxyl, and took 0.3 to 1.0 eV from a metal with trapped electrons, 0.2 ± 0.1 from a hydride's metal and 0.1 ± 0.2 from an O beside a vacancy. Beside a charged defect that was alone, with no free carriers, the shifts would be roughly 0.2 eV higher for each positive charge and lower for each negative one, which can be 100% of them, and that isn't added. The few drawn atoms leave the zero of the shifts with a hole unsure by about 0.04 eV, or 8% of a shift of 0.5 eV. In five defects' cells, a cutoff of 600 eV or four k-points moved r²SCAN's shifts by at most 0.01 eV, or 2% of their mean size. Between gases, such shifts were within about 5% of those of PySCF with all electrons, though each metal had only two or three gases. No larger cell was tried, and no second code has repeated a film. Against hydroxyls' measured O 1s shifts in eight crystalline hydroxides and oxyhydroxides, r²SCAN's were 14% (0.16 eV) off on average, mostly too small, which passes our bar of 25%. LAK's and HSE06's were 12% off. In amorphous InGaZnO₄, ZnGa₂O₄ and ZnAl₂O₄, seven separations of O 1s from a metal's line, less the same in that metal's own oxide, were 92% (0.23 eV) off in r²SCAN, which misses that bar, though the sources themselves scatter by 0.1 to 0.3 eV. The shifts of metal–metal bonds in GaSe and InSe had the right sign and were 33% too small, but are too few for a test. No shift at a vacancy or a hydride was checked. Sites with no such form, which can be most of them, give no value. Two sites that lead to one form count once, and a quantity is over those that have it in all its methods. The methods share their atoms, so they can agree on a difference that is only the sample's scatter."], "members": [{"member": "In:Ga:Zn = 0:1:1, cooled at 10 K/ps", "note": "Over 25 values, with a standard error of about 0.06. In 6, the form leaves a lasting rearrangement of the film. In 25, the form is of a sort that usually isn't the lowest at this charge. In 1, the form relaxes to another structure in HSE06.", "r²SCAN": -0.05, "LAK": -0.07, "HSE06": -0.1}, {"member": "In:Ga:Zn = 1:1:1, cooled at 10 K/ps", "note": "Over 31 values, with a standard error of about 0.04. In 31, the form is of a sort that usually isn't the lowest at this charge. In 9, the form leaves a lasting rearrangement of the film. In 2, the form lies over another that a wider search found at its site.", "r²SCAN": -0.04, "LAK": -0.06, "HSE06": -0.06}, {"member": "In:Ga:Zn = 2:1:1, cooled at 10 K/ps", "note": "Over 10 values, with a standard error of about 0.07. In 10, the form is of a sort that usually isn't the lowest at this charge. In 3, the form leaves a lasting rearrangement of the film.", "r²SCAN": -0.09}, {"member": "In:Ga:Zn = 3:1:1, cooled at 10 K/ps", "note": "Over 11 values, with a standard error of about 0.05. In 4, the form leaves a lasting rearrangement of the film. In 11, the form is of a sort that usually isn't the lowest at this charge. In 1, the form lies over another that a wider search found at its site.", "LAK": 0.07, "HSE06": 0.08}, {"member": "In:Ga:Zn = 4:1:1, cooled at 10 K/ps", "note": "Over 10 values, with a standard error of about 0.06. In 10, the form is of a sort that usually isn't the lowest at this charge. In 4, the form leaves a lasting rearrangement of the film.", "r²SCAN": 0.03, "LAK": -0.01, "HSE06": 0.01}]}, {"quantity": "the mean over a film of the change from the perfect film in the mean initial-state shift of the O other than a hydroxyl's within 4 Å of the defect at charge +1, in eV", "methods_and_checks": ["Plane-wave PAW DFT in VASP 6.6.1, with the potentials In_d, Ga_d_GW, Zn, O and H, at 450 eV, in a periodic amorphous cell of about 72 metal atoms, made self-consistent at the one k-point (¼, ¼, ¼). Each run begins with a rough one in PBEsol, which in a charged cell gives a BRMIX warning, as it starts from neutral atoms. Every run is a single point at a structure that r²SCAN relaxed in our DFT code, in a cell that a learned potential had quenched. A defect's structure is a minimum from a search about one site. It needn't be the lowest there, nor its charge the stable one. The cell has one defect for about 100 O, and a uniform background cancels any charge. Its O are matched to the perfect film's by the least movement, which also names any vacant site, and a distance from the defect is from the nearest of that site and its H. r²SCAN and LAK are meta-GGAs, and HSE06 is a screened hybrid. A shift is a core electron's binding energy, as XPS sees it, less its element's mean in the perfect cell. An initial-state shift has no hole, and is that of the depth of r²SCAN's 1s level, for the metals too. A shift with the hole comes from the cost in total energy of taking an electron from one atom's O 1s, In 3d, Ga 2p or Zn 2p shell and out of the cell, while the valence electrons relax, without spin, and the atoms and the other core electrons are held. That cost less the 1s level's depth is set against its mean over eight O, or two atoms of that metal, drawn at random from the perfect cell, and the difference is added to the initial-state shift. A defect's cell is aligned with the perfect one on the levels of the half of the atoms that lie furthest from the defect. The atoms described are any hydroxyl's O, the nearest metal to any H on metal and, where electrons are trapped, the nearby metal or pair of metals whose spheres gain most s electrons in r²SCAN. Beside an H, those must also match the metals that hold the electrons in our DFT code. If that leaves no O or no metal, the most changed one is added, which is that within 4 Å whose 1s level the defect moves most, up or down. In, Ga and Zn count as bonded to O within 2.65, 2.35 and 2.5 Å, and to H within 2.45, 2.2 and 2.25, and H to O within 1.3. An initial-state shift can have the wrong sign beside a defect: in our first 450 or so defects, r²SCAN's hole added 0.4 to 1.0 eV at a hydroxyl, and took 0.3 to 1.0 eV from a metal with trapped electrons, 0.2 ± 0.1 from a hydride's metal and 0.1 ± 0.2 from an O beside a vacancy. Beside a charged defect that was alone, with no free carriers, the shifts would be roughly 0.2 eV higher for each positive charge and lower for each negative one, which can be 100% of them, and that isn't added. The few drawn atoms leave the zero of the shifts with a hole unsure by about 0.04 eV, or 8% of a shift of 0.5 eV. In five defects' cells, a cutoff of 600 eV or four k-points moved r²SCAN's shifts by at most 0.01 eV, or 2% of their mean size. Between gases, such shifts were within about 5% of those of PySCF with all electrons, though each metal had only two or three gases. No larger cell was tried, and no second code has repeated a film. Against hydroxyls' measured O 1s shifts in eight crystalline hydroxides and oxyhydroxides, r²SCAN's were 14% (0.16 eV) off on average, mostly too small, which passes our bar of 25%. LAK's and HSE06's were 12% off. In amorphous InGaZnO₄, ZnGa₂O₄ and ZnAl₂O₄, seven separations of O 1s from a metal's line, less the same in that metal's own oxide, were 92% (0.23 eV) off in r²SCAN, which misses that bar, though the sources themselves scatter by 0.1 to 0.3 eV. The shifts of metal–metal bonds in GaSe and InSe had the right sign and were 33% too small, but are too few for a test. No shift at a vacancy or a hydride was checked. Sites with no such form, which can be most of them, give no value. Two sites that lead to one form count once, and a quantity is over those that have it in all its methods. The methods share their atoms, so they can agree on a difference that is only the sample's scatter."], "members": [{"member": "In:Ga:Zn = 0:1:1, cooled at 10 K/ps", "note": "Over 32 values, with a standard error of about 0.02. In 12, the form leaves a lasting rearrangement of the film. In 2, the form lies over another that a wider search found at its site.", "r²SCAN": 0.1}, {"member": "In:Ga:Zn = 1:1:1, cooled at 10 K/ps", "note": "Over 66 values, with a standard error of about 0.01. In 13, the form lies over another that a wider search found at its site. In 21, the form leaves a lasting rearrangement of the film. In 1, the form relaxes to another structure in HSE06.", "r²SCAN": 0.08}, {"member": "In:Ga:Zn = 2:1:1, cooled at 10 K/ps", "note": "Over 33 values, with a standard error of about 0.01. In 7, the form leaves a lasting rearrangement of the film. In 1, the form relaxes to another structure in HSE06. In 4, the form lies over another that a wider search found at its site.", "r²SCAN": 0.08}, {"member": "In:Ga:Zn = 3:1:1, cooled at 10 K/ps", "note": "Over 32 values, with a standard error of about 0.01. In 3, the form lies over another that a wider search found at its site. In 5, the form leaves a lasting rearrangement of the film. In 1, the form relaxes to another structure in HSE06.", "r²SCAN": 0.1}, {"member": "In:Ga:Zn = 4:1:1, cooled at 10 K/ps", "note": "Over 30 values, with a standard error of about 0.01. In 8, the form leaves a lasting rearrangement of the film. In 3, the form relaxes to another structure in HSE06. In 6, the form lies over another that a wider search found at its site.", "r²SCAN": 0.09}, {"member": "In:Ga:Zn = 10:1:1, cooled at 30 K/ps", "note": "Over 28 values, with a standard error of about 0.01. In 11, the form leaves a lasting rearrangement of the film. In 3, the form relaxes to another structure in HSE06. In 4, the form lies over another that a wider search found at its site.", "r²SCAN": 0.07}]}, {"quantity": "the mean over a film of the change from the perfect film in the mean initial-state shift of the O other than a hydroxyl's within 4 Å of the defect at charge −1 (with two electrons trapped on metals), in eV", "methods_and_checks": ["Plane-wave PAW DFT in VASP 6.6.1, with the potentials In_d, Ga_d_GW, Zn, O and H, at 450 eV, in a periodic amorphous cell of about 72 metal atoms, made self-consistent at the one k-point (¼, ¼, ¼). Each run begins with a rough one in PBEsol, which in a charged cell gives a BRMIX warning, as it starts from neutral atoms. Every run is a single point at a structure that r²SCAN relaxed in our DFT code, in a cell that a learned potential had quenched. A defect's structure is a minimum from a search about one site. It needn't be the lowest there, nor its charge the stable one. The cell has one defect for about 100 O, and a uniform background cancels any charge. Its O are matched to the perfect film's by the least movement, which also names any vacant site, and a distance from the defect is from the nearest of that site and its H. r²SCAN and LAK are meta-GGAs, and HSE06 is a screened hybrid. A shift is a core electron's binding energy, as XPS sees it, less its element's mean in the perfect cell. An initial-state shift has no hole, and is that of the depth of r²SCAN's 1s level, for the metals too. A shift with the hole comes from the cost in total energy of taking an electron from one atom's O 1s, In 3d, Ga 2p or Zn 2p shell and out of the cell, while the valence electrons relax, without spin, and the atoms and the other core electrons are held. That cost less the 1s level's depth is set against its mean over eight O, or two atoms of that metal, drawn at random from the perfect cell, and the difference is added to the initial-state shift. A defect's cell is aligned with the perfect one on the levels of the half of the atoms that lie furthest from the defect. The atoms described are any hydroxyl's O, the nearest metal to any H on metal and, where electrons are trapped, the nearby metal or pair of metals whose spheres gain most s electrons in r²SCAN. Beside an H, those must also match the metals that hold the electrons in our DFT code. If that leaves no O or no metal, the most changed one is added, which is that within 4 Å whose 1s level the defect moves most, up or down. In, Ga and Zn count as bonded to O within 2.65, 2.35 and 2.5 Å, and to H within 2.45, 2.2 and 2.25, and H to O within 1.3. An initial-state shift can have the wrong sign beside a defect: in our first 450 or so defects, r²SCAN's hole added 0.4 to 1.0 eV at a hydroxyl, and took 0.3 to 1.0 eV from a metal with trapped electrons, 0.2 ± 0.1 from a hydride's metal and 0.1 ± 0.2 from an O beside a vacancy. Beside a charged defect that was alone, with no free carriers, the shifts would be roughly 0.2 eV higher for each positive charge and lower for each negative one, which can be 100% of them, and that isn't added. The few drawn atoms leave the zero of the shifts with a hole unsure by about 0.04 eV, or 8% of a shift of 0.5 eV. In five defects' cells, a cutoff of 600 eV or four k-points moved r²SCAN's shifts by at most 0.01 eV, or 2% of their mean size. Between gases, such shifts were within about 5% of those of PySCF with all electrons, though each metal had only two or three gases. No larger cell was tried, and no second code has repeated a film. Against hydroxyls' measured O 1s shifts in eight crystalline hydroxides and oxyhydroxides, r²SCAN's were 14% (0.16 eV) off on average, mostly too small, which passes our bar of 25%. LAK's and HSE06's were 12% off. In amorphous InGaZnO₄, ZnGa₂O₄ and ZnAl₂O₄, seven separations of O 1s from a metal's line, less the same in that metal's own oxide, were 92% (0.23 eV) off in r²SCAN, which misses that bar, though the sources themselves scatter by 0.1 to 0.3 eV. The shifts of metal–metal bonds in GaSe and InSe had the right sign and were 33% too small, but are too few for a test. No shift at a vacancy or a hydride was checked. Sites with no such form, which can be most of them, give no value. Two sites that lead to one form count once, and a quantity is over those that have it in all its methods. The methods share their atoms, so they can agree on a difference that is only the sample's scatter."], "members": [{"member": "In:Ga:Zn = 0:1:1, cooled at 10 K/ps", "note": "Over 33 values, with a standard error of about 0.02. In 21, the form leaves a lasting rearrangement of the film. In 33, the form is of a sort that in HSE06 is almost never as stable as charge +1, except in Ga-rich films with no In. In 6, the form lies over another that a wider search found at its site. In 2, the form is shallow in r²SCAN, and may ionise in a larger cell.", "r²SCAN": -0.05}, {"member": "In:Ga:Zn = 1:1:1, cooled at 10 K/ps", "note": "Over 64 values, with a standard error of about 0.01. In 30, the form is shallow in r²SCAN, and may ionise in a larger cell. In 41, the form leaves a lasting rearrangement of the film. In 15, the form lies over another that a wider search found at its site. In 64, the form is of a sort that in HSE06 is almost never as stable as charge +1, except in Ga-rich films with no In. In 4, the form relaxes to another structure in HSE06.", "r²SCAN": -0.05}, {"member": "In:Ga:Zn = 2:1:1, cooled at 10 K/ps", "note": "Over 33 values, with a standard error of about 0.02. In 20, the form is shallow in r²SCAN, and may ionise in a larger cell. In 17, the form leaves a lasting rearrangement of the film. In 33, the form is of a sort that in HSE06 is almost never as stable as charge +1, except in Ga-rich films with no In. In 5, the form lies over another that a wider search found at its site. In 5, the form relaxes to another structure in HSE06.", "r²SCAN": -0.07}, {"member": "In:Ga:Zn = 3:1:1, cooled at 10 K/ps", "note": "Over 33 values, with a standard error of about 0.02. In 33, the form is of a sort that in HSE06 is almost never as stable as charge +1, except in Ga-rich films with no In. In 19, the form is shallow in r²SCAN, and may ionise in a larger cell. In 18, the form leaves a lasting rearrangement of the film. In 9, the form lies over another that a wider search found at its site. In 1, the form relaxes to another structure in HSE06.", "r²SCAN": -0.05}, {"member": "In:Ga:Zn = 4:1:1, cooled at 10 K/ps", "note": "Over 30 values, with a standard error of about 0.02. In 15, the form is shallow in r²SCAN, and may ionise in a larger cell. In 30, the form is of a sort that in HSE06 is almost never as stable as charge +1, except in Ga-rich films with no In. In 16, the form leaves a lasting rearrangement of the film. In 4, the form lies over another that a wider search found at its site. In 3, the form relaxes to another structure in HSE06.", "r²SCAN": -0.02}, {"member": "In:Ga:Zn = 10:1:1, cooled at 30 K/ps", "note": "Over 30 values, with a standard error of about 0.01. In 23, the form is shallow in r²SCAN, and may ionise in a larger cell. In 30, the form is of a sort that in HSE06 is almost never as stable as charge +1, except in Ga-rich films with no In. In 18, the form leaves a lasting rearrangement of the film. In 2, the form relaxes to another structure in HSE06. In 5, the form lies over another that a wider search found at its site.", "r²SCAN": -0.03}]}, {"quantity": "the mean over a film of the change from the perfect film in the mean initial-state shift of the O within 4 Å of the defect at charge −1, in eV", "methods_and_checks": ["Plane-wave PAW DFT in VASP 6.6.1, with the potentials In_d, Ga_d_GW, Zn, O and H, at 450 eV, in a periodic amorphous cell of about 72 metal atoms, made self-consistent at the one k-point (¼, ¼, ¼). Each run begins with a rough one in PBEsol, which in a charged cell gives a BRMIX warning, as it starts from neutral atoms. Every run is a single point at a structure that r²SCAN relaxed in our DFT code, in a cell that a learned potential had quenched. A defect's structure is a minimum from a search about one site. It needn't be the lowest there, nor its charge the stable one. The cell has one defect for about 100 O, and a uniform background cancels any charge. Its O are matched to the perfect film's by the least movement, which also names any vacant site, and a distance from the defect is from the nearest of that site and its H. r²SCAN and LAK are meta-GGAs, and HSE06 is a screened hybrid. A shift is a core electron's binding energy, as XPS sees it, less its element's mean in the perfect cell. An initial-state shift has no hole, and is that of the depth of r²SCAN's 1s level, for the metals too. A shift with the hole comes from the cost in total energy of taking an electron from one atom's O 1s, In 3d, Ga 2p or Zn 2p shell and out of the cell, while the valence electrons relax, without spin, and the atoms and the other core electrons are held. That cost less the 1s level's depth is set against its mean over eight O, or two atoms of that metal, drawn at random from the perfect cell, and the difference is added to the initial-state shift. A defect's cell is aligned with the perfect one on the levels of the half of the atoms that lie furthest from the defect. The atoms described are any hydroxyl's O, the nearest metal to any H on metal and, where electrons are trapped, the nearby metal or pair of metals whose spheres gain most s electrons in r²SCAN. Beside an H, those must also match the metals that hold the electrons in our DFT code. If that leaves no O or no metal, the most changed one is added, which is that within 4 Å whose 1s level the defect moves most, up or down. In, Ga and Zn count as bonded to O within 2.65, 2.35 and 2.5 Å, and to H within 2.45, 2.2 and 2.25, and H to O within 1.3. An initial-state shift can have the wrong sign beside a defect: in our first 450 or so defects, r²SCAN's hole added 0.4 to 1.0 eV at a hydroxyl, and took 0.3 to 1.0 eV from a metal with trapped electrons, 0.2 ± 0.1 from a hydride's metal and 0.1 ± 0.2 from an O beside a vacancy. Beside a charged defect that was alone, with no free carriers, the shifts would be roughly 0.2 eV higher for each positive charge and lower for each negative one, which can be 100% of them, and that isn't added. The few drawn atoms leave the zero of the shifts with a hole unsure by about 0.04 eV, or 8% of a shift of 0.5 eV. In five defects' cells, a cutoff of 600 eV or four k-points moved r²SCAN's shifts by at most 0.01 eV, or 2% of their mean size. Between gases, such shifts were within about 5% of those of PySCF with all electrons, though each metal had only two or three gases. No larger cell was tried, and no second code has repeated a film. Against hydroxyls' measured O 1s shifts in eight crystalline hydroxides and oxyhydroxides, r²SCAN's were 14% (0.16 eV) off on average, mostly too small, which passes our bar of 25%. LAK's and HSE06's were 12% off. In amorphous InGaZnO₄, ZnGa₂O₄ and ZnAl₂O₄, seven separations of O 1s from a metal's line, less the same in that metal's own oxide, were 92% (0.23 eV) off in r²SCAN, which misses that bar, though the sources themselves scatter by 0.1 to 0.3 eV. The shifts of metal–metal bonds in GaSe and InSe had the right sign and were 33% too small, but are too few for a test. No shift at a vacancy or a hydride was checked. Sites with no such form, which can be most of them, give no value. Two sites that lead to one form count once, and a quantity is over those that have it in all its methods. The methods share their atoms, so they can agree on a difference that is only the sample's scatter."], "members": [{"member": "In:Ga:Zn = 0:1:1, cooled at 10 K/ps", "note": "Over 34 values, with a standard error of about 0.02. In 9, the form leaves a lasting rearrangement of the film. In 34, the form is of a sort that usually isn't the lowest at this charge. In 1, the form relaxes to another structure in HSE06. In 2, the form lies over another that a wider search found at its site."}, {"member": "In:Ga:Zn = 1:1:1, cooled at 10 K/ps", "note": "Over 66 values, with a standard error of about 0.01. In 5, the form lies over another that a wider search found at its site. In 66, the form is of a sort that usually isn't the lowest at this charge. In 22, the form leaves a lasting rearrangement of the film. In 3, the form relaxes to another structure in HSE06."}, {"member": "In:Ga:Zn = 2:1:1, cooled at 10 K/ps", "note": "Over 32 values, with a standard error of about 0.01. In 9, the form leaves a lasting rearrangement of the film. In 32, the form is of a sort that usually isn't the lowest at this charge. In 1, the form relaxes to another structure in HSE06.", "r²SCAN": -0.1}, {"member": "In:Ga:Zn = 3:1:1, cooled at 10 K/ps", "note": "Over 32 values, with a standard error of about 0.01. In 12, the form leaves a lasting rearrangement of the film. In 32, the form is of a sort that usually isn't the lowest at this charge. In 1, the form lies over another that a wider search found at its site. In 1, the form relaxes to another structure in HSE06."}, {"member": "In:Ga:Zn = 4:1:1, cooled at 10 K/ps", "note": "Over 28 values, with a standard error of about 0.02. In 28, the form is of a sort that usually isn't the lowest at this charge. In 2, the form relaxes to another structure in HSE06. In 9, the form leaves a lasting rearrangement of the film.", "r²SCAN": -0.06}, {"member": "In:Ga:Zn = 10:1:1, cooled at 30 K/ps", "note": "Over 28 values, with a standard error of about 0.02. In 28, the form is of a sort that usually isn't the lowest at this charge. In 7, the form leaves a lasting rearrangement of the film. In 4, the form relaxes to another structure in HSE06. In 1, the form lies over another that a wider search found at its site.", "r²SCAN": -0.09}]}, {"quantity": "the mean over a film of the change from the perfect film in the number of the cell's O other than a hydroxyl's with an initial-state shift of over +0.8 eV at charge +1", "methods_and_checks": ["Plane-wave PAW DFT in VASP 6.6.1, with the potentials In_d, Ga_d_GW, Zn, O and H, at 450 eV, in a periodic amorphous cell of about 72 metal atoms, made self-consistent at the one k-point (¼, ¼, ¼). Each run begins with a rough one in PBEsol, which in a charged cell gives a BRMIX warning, as it starts from neutral atoms. Every run is a single point at a structure that r²SCAN relaxed in our DFT code, in a cell that a learned potential had quenched. A defect's structure is a minimum from a search about one site. It needn't be the lowest there, nor its charge the stable one. The cell has one defect for about 100 O, and a uniform background cancels any charge. Its O are matched to the perfect film's by the least movement, which also names any vacant site, and a distance from the defect is from the nearest of that site and its H. r²SCAN and LAK are meta-GGAs, and HSE06 is a screened hybrid. A shift is a core electron's binding energy, as XPS sees it, less its element's mean in the perfect cell. An initial-state shift has no hole, and is that of the depth of r²SCAN's 1s level, for the metals too. A shift with the hole comes from the cost in total energy of taking an electron from one atom's O 1s, In 3d, Ga 2p or Zn 2p shell and out of the cell, while the valence electrons relax, without spin, and the atoms and the other core electrons are held. That cost less the 1s level's depth is set against its mean over eight O, or two atoms of that metal, drawn at random from the perfect cell, and the difference is added to the initial-state shift. A defect's cell is aligned with the perfect one on the levels of the half of the atoms that lie furthest from the defect. The atoms described are any hydroxyl's O, the nearest metal to any H on metal and, where electrons are trapped, the nearby metal or pair of metals whose spheres gain most s electrons in r²SCAN. Beside an H, those must also match the metals that hold the electrons in our DFT code. If that leaves no O or no metal, the most changed one is added, which is that within 4 Å whose 1s level the defect moves most, up or down. In, Ga and Zn count as bonded to O within 2.65, 2.35 and 2.5 Å, and to H within 2.45, 2.2 and 2.25, and H to O within 1.3. An initial-state shift can have the wrong sign beside a defect: in our first 450 or so defects, r²SCAN's hole added 0.4 to 1.0 eV at a hydroxyl, and took 0.3 to 1.0 eV from a metal with trapped electrons, 0.2 ± 0.1 from a hydride's metal and 0.1 ± 0.2 from an O beside a vacancy. Beside a charged defect that was alone, with no free carriers, the shifts would be roughly 0.2 eV higher for each positive charge and lower for each negative one, which can be 100% of them, and that isn't added. The few drawn atoms leave the zero of the shifts with a hole unsure by about 0.04 eV, or 8% of a shift of 0.5 eV. In five defects' cells, a cutoff of 600 eV or four k-points moved r²SCAN's shifts by at most 0.01 eV, or 2% of their mean size. Between gases, such shifts were within about 5% of those of PySCF with all electrons, though each metal had only two or three gases. No larger cell was tried, and no second code has repeated a film. Against hydroxyls' measured O 1s shifts in eight crystalline hydroxides and oxyhydroxides, r²SCAN's were 14% (0.16 eV) off on average, mostly too small, which passes our bar of 25%. LAK's and HSE06's were 12% off. In amorphous InGaZnO₄, ZnGa₂O₄ and ZnAl₂O₄, seven separations of O 1s from a metal's line, less the same in that metal's own oxide, were 92% (0.23 eV) off in r²SCAN, which misses that bar, though the sources themselves scatter by 0.1 to 0.3 eV. The shifts of metal–metal bonds in GaSe and InSe had the right sign and were 33% too small, but are too few for a test. No shift at a vacancy or a hydride was checked. Sites with no such form, which can be most of them, give no value. Two sites that lead to one form count once, and a quantity is over those that have it in all its methods. The methods share their atoms, so they can agree on a difference that is only the sample's scatter."], "members": [{"member": "In:Ga:Zn = 0:1:1, cooled at 10 K/ps", "note": "Over 32 values, with a standard error of about 0.16. In 12, the form leaves a lasting rearrangement of the film. In 2, the form lies over another that a wider search found at its site.", "r²SCAN": 0.69}, {"member": "In:Ga:Zn = 1:1:1, cooled at 10 K/ps", "note": "Over 66 values, with a standard error of about 0.11. In 13, the form lies over another that a wider search found at its site. In 21, the form leaves a lasting rearrangement of the film. In 1, the form relaxes to another structure in HSE06.", "r²SCAN": 0.42}, {"member": "In:Ga:Zn = 2:1:1, cooled at 10 K/ps", "note": "Over 33 values, with a standard error of about 0.12. In 7, the form leaves a lasting rearrangement of the film. In 1, the form relaxes to another structure in HSE06. In 4, the form lies over another that a wider search found at its site."}, {"member": "In:Ga:Zn = 3:1:1, cooled at 10 K/ps", "note": "Over 32 values, with a standard error of about 0.13. In 3, the form lies over another that a wider search found at its site. In 5, the form leaves a lasting rearrangement of the film. In 1, the form relaxes to another structure in HSE06.", "r²SCAN": 0.03}, {"member": "In:Ga:Zn = 4:1:1, cooled at 10 K/ps", "note": "Over 30 values, with a standard error of about 0.12. In 8, the form leaves a lasting rearrangement of the film. In 3, the form relaxes to another structure in HSE06. In 6, the form lies over another that a wider search found at its site.", "r²SCAN": 0.33}, {"member": "In:Ga:Zn = 10:1:1, cooled at 30 K/ps", "note": "Over 28 values, with a standard error of about 0.10. In 11, the form leaves a lasting rearrangement of the film. In 3, the form relaxes to another structure in HSE06. In 4, the form lies over another that a wider search found at its site.", "r²SCAN": 0.04}]}, {"quantity": "the mean over a film of the change from the perfect film in the number of the cell's O other than a hydroxyl's with an initial-state shift of over +0.8 eV at charge −1 (with two electrons trapped on metals)", "methods_and_checks": ["Plane-wave PAW DFT in VASP 6.6.1, with the potentials In_d, Ga_d_GW, Zn, O and H, at 450 eV, in a periodic amorphous cell of about 72 metal atoms, made self-consistent at the one k-point (¼, ¼, ¼). Each run begins with a rough one in PBEsol, which in a charged cell gives a BRMIX warning, as it starts from neutral atoms. Every run is a single point at a structure that r²SCAN relaxed in our DFT code, in a cell that a learned potential had quenched. A defect's structure is a minimum from a search about one site. It needn't be the lowest there, nor its charge the stable one. The cell has one defect for about 100 O, and a uniform background cancels any charge. Its O are matched to the perfect film's by the least movement, which also names any vacant site, and a distance from the defect is from the nearest of that site and its H. r²SCAN and LAK are meta-GGAs, and HSE06 is a screened hybrid. A shift is a core electron's binding energy, as XPS sees it, less its element's mean in the perfect cell. An initial-state shift has no hole, and is that of the depth of r²SCAN's 1s level, for the metals too. A shift with the hole comes from the cost in total energy of taking an electron from one atom's O 1s, In 3d, Ga 2p or Zn 2p shell and out of the cell, while the valence electrons relax, without spin, and the atoms and the other core electrons are held. That cost less the 1s level's depth is set against its mean over eight O, or two atoms of that metal, drawn at random from the perfect cell, and the difference is added to the initial-state shift. A defect's cell is aligned with the perfect one on the levels of the half of the atoms that lie furthest from the defect. The atoms described are any hydroxyl's O, the nearest metal to any H on metal and, where electrons are trapped, the nearby metal or pair of metals whose spheres gain most s electrons in r²SCAN. Beside an H, those must also match the metals that hold the electrons in our DFT code. If that leaves no O or no metal, the most changed one is added, which is that within 4 Å whose 1s level the defect moves most, up or down. In, Ga and Zn count as bonded to O within 2.65, 2.35 and 2.5 Å, and to H within 2.45, 2.2 and 2.25, and H to O within 1.3. An initial-state shift can have the wrong sign beside a defect: in our first 450 or so defects, r²SCAN's hole added 0.4 to 1.0 eV at a hydroxyl, and took 0.3 to 1.0 eV from a metal with trapped electrons, 0.2 ± 0.1 from a hydride's metal and 0.1 ± 0.2 from an O beside a vacancy. Beside a charged defect that was alone, with no free carriers, the shifts would be roughly 0.2 eV higher for each positive charge and lower for each negative one, which can be 100% of them, and that isn't added. The few drawn atoms leave the zero of the shifts with a hole unsure by about 0.04 eV, or 8% of a shift of 0.5 eV. In five defects' cells, a cutoff of 600 eV or four k-points moved r²SCAN's shifts by at most 0.01 eV, or 2% of their mean size. Between gases, such shifts were within about 5% of those of PySCF with all electrons, though each metal had only two or three gases. No larger cell was tried, and no second code has repeated a film. Against hydroxyls' measured O 1s shifts in eight crystalline hydroxides and oxyhydroxides, r²SCAN's were 14% (0.16 eV) off on average, mostly too small, which passes our bar of 25%. LAK's and HSE06's were 12% off. In amorphous InGaZnO₄, ZnGa₂O₄ and ZnAl₂O₄, seven separations of O 1s from a metal's line, less the same in that metal's own oxide, were 92% (0.23 eV) off in r²SCAN, which misses that bar, though the sources themselves scatter by 0.1 to 0.3 eV. The shifts of metal–metal bonds in GaSe and InSe had the right sign and were 33% too small, but are too few for a test. No shift at a vacancy or a hydride was checked. Sites with no such form, which can be most of them, give no value. Two sites that lead to one form count once, and a quantity is over those that have it in all its methods. The methods share their atoms, so they can agree on a difference that is only the sample's scatter."], "members": [{"member": "In:Ga:Zn = 0:1:1, cooled at 10 K/ps", "note": "Over 33 values, with a standard error of about 0.16. In 21, the form leaves a lasting rearrangement of the film. In 33, the form is of a sort that in HSE06 is almost never as stable as charge +1, except in Ga-rich films with no In. In 6, the form lies over another that a wider search found at its site. In 2, the form is shallow in r²SCAN, and may ionise in a larger cell.", "r²SCAN": -0.33}, {"member": "In:Ga:Zn = 1:1:1, cooled at 10 K/ps", "note": "Over 64 values, with a standard error of about 0.12. In 30, the form is shallow in r²SCAN, and may ionise in a larger cell. In 41, the form leaves a lasting rearrangement of the film. In 15, the form lies over another that a wider search found at its site. In 64, the form is of a sort that in HSE06 is almost never as stable as charge +1, except in Ga-rich films with no In. In 4, the form relaxes to another structure in HSE06.", "r²SCAN": -0.05}, {"member": "In:Ga:Zn = 2:1:1, cooled at 10 K/ps", "note": "Over 33 values, with a standard error of about 0.13. In 20, the form is shallow in r²SCAN, and may ionise in a larger cell. In 17, the form leaves a lasting rearrangement of the film. In 33, the form is of a sort that in HSE06 is almost never as stable as charge +1, except in Ga-rich films with no In. In 5, the form lies over another that a wider search found at its site. In 5, the form relaxes to another structure in HSE06.", "r²SCAN": -0.09}, {"member": "In:Ga:Zn = 3:1:1, cooled at 10 K/ps", "note": "Over 33 values, with a standard error of about 0.17. In 33, the form is of a sort that in HSE06 is almost never as stable as charge +1, except in Ga-rich films with no In. In 19, the form is shallow in r²SCAN, and may ionise in a larger cell. In 18, the form leaves a lasting rearrangement of the film. In 9, the form lies over another that a wider search found at its site. In 1, the form relaxes to another structure in HSE06.", "r²SCAN": -0.36}, {"member": "In:Ga:Zn = 4:1:1, cooled at 10 K/ps", "note": "Over 30 values, with a standard error of about 0.15. In 15, the form is shallow in r²SCAN, and may ionise in a larger cell. In 30, the form is of a sort that in HSE06 is almost never as stable as charge +1, except in Ga-rich films with no In. In 16, the form leaves a lasting rearrangement of the film. In 4, the form lies over another that a wider search found at its site. In 3, the form relaxes to another structure in HSE06.", "r²SCAN": -0.33}, {"member": "In:Ga:Zn = 10:1:1, cooled at 30 K/ps", "note": "Over 30 values, with a standard error of about 0.14. In 23, the form is shallow in r²SCAN, and may ionise in a larger cell. In 30, the form is of a sort that in HSE06 is almost never as stable as charge +1, except in Ga-rich films with no In. In 18, the form leaves a lasting rearrangement of the film. In 2, the form relaxes to another structure in HSE06. In 5, the form lies over another that a wider search found at its site."}]}, {"quantity": "the mean over a film of the change from the perfect film in the number of the cell's O with an initial-state shift of over +0.8 eV at charge −1", "methods_and_checks": ["Plane-wave PAW DFT in VASP 6.6.1, with the potentials In_d, Ga_d_GW, Zn, O and H, at 450 eV, in a periodic amorphous cell of about 72 metal atoms, made self-consistent at the one k-point (¼, ¼, ¼). Each run begins with a rough one in PBEsol, which in a charged cell gives a BRMIX warning, as it starts from neutral atoms. Every run is a single point at a structure that r²SCAN relaxed in our DFT code, in a cell that a learned potential had quenched. A defect's structure is a minimum from a search about one site. It needn't be the lowest there, nor its charge the stable one. The cell has one defect for about 100 O, and a uniform background cancels any charge. Its O are matched to the perfect film's by the least movement, which also names any vacant site, and a distance from the defect is from the nearest of that site and its H. r²SCAN and LAK are meta-GGAs, and HSE06 is a screened hybrid. A shift is a core electron's binding energy, as XPS sees it, less its element's mean in the perfect cell. An initial-state shift has no hole, and is that of the depth of r²SCAN's 1s level, for the metals too. A shift with the hole comes from the cost in total energy of taking an electron from one atom's O 1s, In 3d, Ga 2p or Zn 2p shell and out of the cell, while the valence electrons relax, without spin, and the atoms and the other core electrons are held. That cost less the 1s level's depth is set against its mean over eight O, or two atoms of that metal, drawn at random from the perfect cell, and the difference is added to the initial-state shift. A defect's cell is aligned with the perfect one on the levels of the half of the atoms that lie furthest from the defect. The atoms described are any hydroxyl's O, the nearest metal to any H on metal and, where electrons are trapped, the nearby metal or pair of metals whose spheres gain most s electrons in r²SCAN. Beside an H, those must also match the metals that hold the electrons in our DFT code. If that leaves no O or no metal, the most changed one is added, which is that within 4 Å whose 1s level the defect moves most, up or down. In, Ga and Zn count as bonded to O within 2.65, 2.35 and 2.5 Å, and to H within 2.45, 2.2 and 2.25, and H to O within 1.3. An initial-state shift can have the wrong sign beside a defect: in our first 450 or so defects, r²SCAN's hole added 0.4 to 1.0 eV at a hydroxyl, and took 0.3 to 1.0 eV from a metal with trapped electrons, 0.2 ± 0.1 from a hydride's metal and 0.1 ± 0.2 from an O beside a vacancy. Beside a charged defect that was alone, with no free carriers, the shifts would be roughly 0.2 eV higher for each positive charge and lower for each negative one, which can be 100% of them, and that isn't added. The few drawn atoms leave the zero of the shifts with a hole unsure by about 0.04 eV, or 8% of a shift of 0.5 eV. In five defects' cells, a cutoff of 600 eV or four k-points moved r²SCAN's shifts by at most 0.01 eV, or 2% of their mean size. Between gases, such shifts were within about 5% of those of PySCF with all electrons, though each metal had only two or three gases. No larger cell was tried, and no second code has repeated a film. Against hydroxyls' measured O 1s shifts in eight crystalline hydroxides and oxyhydroxides, r²SCAN's were 14% (0.16 eV) off on average, mostly too small, which passes our bar of 25%. LAK's and HSE06's were 12% off. In amorphous InGaZnO₄, ZnGa₂O₄ and ZnAl₂O₄, seven separations of O 1s from a metal's line, less the same in that metal's own oxide, were 92% (0.23 eV) off in r²SCAN, which misses that bar, though the sources themselves scatter by 0.1 to 0.3 eV. The shifts of metal–metal bonds in GaSe and InSe had the right sign and were 33% too small, but are too few for a test. No shift at a vacancy or a hydride was checked. Sites with no such form, which can be most of them, give no value. Two sites that lead to one form count once, and a quantity is over those that have it in all its methods. The methods share their atoms, so they can agree on a difference that is only the sample's scatter."], "members": [{"member": "In:Ga:Zn = 0:1:1, cooled at 10 K/ps", "note": "Over 34 values, with a standard error of about 0.18. In 9, the form leaves a lasting rearrangement of the film. In 34, the form is of a sort that usually isn't the lowest at this charge. In 1, the form relaxes to another structure in HSE06. In 2, the form lies over another that a wider search found at its site.", "r²SCAN": -0.76}, {"member": "In:Ga:Zn = 1:1:1, cooled at 10 K/ps", "note": "Over 66 values, with a standard error of about 0.10. In 5, the form lies over another that a wider search found at its site. In 66, the form is of a sort that usually isn't the lowest at this charge. In 22, the form leaves a lasting rearrangement of the film. In 3, the form relaxes to another structure in HSE06.", "r²SCAN": -0.03}, {"member": "In:Ga:Zn = 2:1:1, cooled at 10 K/ps", "note": "Over 32 values, with a standard error of about 0.10. In 9, the form leaves a lasting rearrangement of the film. In 32, the form is of a sort that usually isn't the lowest at this charge. In 1, the form relaxes to another structure in HSE06."}, {"member": "In:Ga:Zn = 3:1:1, cooled at 10 K/ps", "note": "Over 32 values, with a standard error of about 0.12. In 12, the form leaves a lasting rearrangement of the film. In 32, the form is of a sort that usually isn't the lowest at this charge. In 1, the form lies over another that a wider search found at its site. In 1, the form relaxes to another structure in HSE06."}, {"member": "In:Ga:Zn = 4:1:1, cooled at 10 K/ps", "note": "Over 28 values, with a standard error of about 0.10. In 28, the form is of a sort that usually isn't the lowest at this charge. In 2, the form relaxes to another structure in HSE06. In 9, the form leaves a lasting rearrangement of the film.", "r²SCAN": 0.0}, {"member": "In:Ga:Zn = 10:1:1, cooled at 30 K/ps", "note": "Over 28 values, with a standard error of about 0.10. In 28, the form is of a sort that usually isn't the lowest at this charge. In 7, the form leaves a lasting rearrangement of the film. In 4, the form relaxes to another structure in HSE06. In 1, the form lies over another that a wider search found at its site."}]}, {"quantity": "the mean over a film of the In 3d shift of a metal with a share of the trapped electrons at charge −1 (with two electrons trapped on metals), with the hole, in eV", "methods_and_checks": ["Plane-wave PAW DFT in VASP 6.6.1, with the potentials In_d, Ga_d_GW, Zn, O and H, at 450 eV, in a periodic amorphous cell of about 72 metal atoms, made self-consistent at the one k-point (¼, ¼, ¼). Each run begins with a rough one in PBEsol, which in a charged cell gives a BRMIX warning, as it starts from neutral atoms. Every run is a single point at a structure that r²SCAN relaxed in our DFT code, in a cell that a learned potential had quenched. A defect's structure is a minimum from a search about one site. It needn't be the lowest there, nor its charge the stable one. The cell has one defect for about 100 O, and a uniform background cancels any charge. Its O are matched to the perfect film's by the least movement, which also names any vacant site, and a distance from the defect is from the nearest of that site and its H. r²SCAN and LAK are meta-GGAs, and HSE06 is a screened hybrid. A shift is a core electron's binding energy, as XPS sees it, less its element's mean in the perfect cell. An initial-state shift has no hole, and is that of the depth of r²SCAN's 1s level, for the metals too. A shift with the hole comes from the cost in total energy of taking an electron from one atom's O 1s, In 3d, Ga 2p or Zn 2p shell and out of the cell, while the valence electrons relax, without spin, and the atoms and the other core electrons are held. That cost less the 1s level's depth is set against its mean over eight O, or two atoms of that metal, drawn at random from the perfect cell, and the difference is added to the initial-state shift. A defect's cell is aligned with the perfect one on the levels of the half of the atoms that lie furthest from the defect. The atoms described are any hydroxyl's O, the nearest metal to any H on metal and, where electrons are trapped, the nearby metal or pair of metals whose spheres gain most s electrons in r²SCAN. Beside an H, those must also match the metals that hold the electrons in our DFT code. If that leaves no O or no metal, the most changed one is added, which is that within 4 Å whose 1s level the defect moves most, up or down. In, Ga and Zn count as bonded to O within 2.65, 2.35 and 2.5 Å, and to H within 2.45, 2.2 and 2.25, and H to O within 1.3. An initial-state shift can have the wrong sign beside a defect: in our first 450 or so defects, r²SCAN's hole added 0.4 to 1.0 eV at a hydroxyl, and took 0.3 to 1.0 eV from a metal with trapped electrons, 0.2 ± 0.1 from a hydride's metal and 0.1 ± 0.2 from an O beside a vacancy. Beside a charged defect that was alone, with no free carriers, the shifts would be roughly 0.2 eV higher for each positive charge and lower for each negative one, which can be 100% of them, and that isn't added. The few drawn atoms leave the zero of the shifts with a hole unsure by about 0.04 eV, or 8% of a shift of 0.5 eV. In five defects' cells, a cutoff of 600 eV or four k-points moved r²SCAN's shifts by at most 0.01 eV, or 2% of their mean size. Between gases, such shifts were within about 5% of those of PySCF with all electrons, though each metal had only two or three gases. No larger cell was tried, and no second code has repeated a film. Against hydroxyls' measured O 1s shifts in eight crystalline hydroxides and oxyhydroxides, r²SCAN's were 14% (0.16 eV) off on average, mostly too small, which passes our bar of 25%. LAK's and HSE06's were 12% off. In amorphous InGaZnO₄, ZnGa₂O₄ and ZnAl₂O₄, seven separations of O 1s from a metal's line, less the same in that metal's own oxide, were 92% (0.23 eV) off in r²SCAN, which misses that bar, though the sources themselves scatter by 0.1 to 0.3 eV. The shifts of metal–metal bonds in GaSe and InSe had the right sign and were 33% too small, but are too few for a test. No shift at a vacancy or a hydride was checked. Sites with no such form, which can be most of them, give no value. Two sites that lead to one form count once, and a quantity is over those that have it in all its methods. The methods share their atoms, so they can agree on a difference that is only the sample's scatter."], "members": [{"member": "In:Ga:Zn = 1:1:1, cooled at 10 K/ps", "note": "Over 68 values, with a standard error of about 0.04. In 32, the form is shallow in r²SCAN, and may ionise in a larger cell. In 48, the form leaves a lasting rearrangement of the film. In 15, the form lies over another that a wider search found at its site. In 68, the form is of a sort that in HSE06 is almost never as stable as charge +1, except in Ga-rich films with no In. In 6, the form relaxes to another structure in HSE06.", "HSE06": -0.53}, {"member": "In:Ga:Zn = 2:1:1, cooled at 10 K/ps", "note": "Over 45 values, with a standard error of about 0.05. In 29, the form is shallow in r²SCAN, and may ionise in a larger cell. In 24, the form leaves a lasting rearrangement of the film. In 45, the form is of a sort that in HSE06 is almost never as stable as charge +1, except in Ga-rich films with no In. In 7, the form lies over another that a wider search found at its site. In 7, the form relaxes to another structure in HSE06."}, {"member": "In:Ga:Zn = 3:1:1, cooled at 10 K/ps", "note": "Over 38 values, with a standard error of about 0.04. In 38, the form is of a sort that in HSE06 is almost never as stable as charge +1, except in Ga-rich films with no In. In 20, the form is shallow in r²SCAN, and may ionise in a larger cell. In 22, the form leaves a lasting rearrangement of the film. In 11, the form lies over another that a wider search found at its site. In 1, the form relaxes to another structure in HSE06.", "r²SCAN": -0.35, "HSE06": -0.42}, {"member": "In:Ga:Zn = 4:1:1, cooled at 10 K/ps", "note": "Over 46 values, with a standard error of about 0.05. In 18, the form is shallow in r²SCAN, and may ionise in a larger cell. In 46, the form is of a sort that in HSE06 is almost never as stable as charge +1, except in Ga-rich films with no In. In 28, the form leaves a lasting rearrangement of the film. In 7, the form lies over another that a wider search found at its site. In 6, the form relaxes to another structure in HSE06.", "r²SCAN": -0.27, "LAK": -0.3}, {"member": "In:Ga:Zn = 10:1:1, cooled at 30 K/ps", "note": "Over 43 values, with a standard error of about 0.03. In 31, the form is shallow in r²SCAN, and may ionise in a larger cell. In 43, the form is of a sort that in HSE06 is almost never as stable as charge +1, except in Ga-rich films with no In. In 24, the form leaves a lasting rearrangement of the film. In 2, the form relaxes to another structure in HSE06. In 7, the form lies over another that a wider search found at its site.", "LAK": -0.34}]}, {"quantity": "the mean over a film of the In 3d shift of the most changed metal within 4 Å at charge +1, with the hole, in eV", "methods_and_checks": ["Plane-wave PAW DFT in VASP 6.6.1, with the potentials In_d, Ga_d_GW, Zn, O and H, at 450 eV, in a periodic amorphous cell of about 72 metal atoms, made self-consistent at the one k-point (¼, ¼, ¼). Each run begins with a rough one in PBEsol, which in a charged cell gives a BRMIX warning, as it starts from neutral atoms. Every run is a single point at a structure that r²SCAN relaxed in our DFT code, in a cell that a learned potential had quenched. A defect's structure is a minimum from a search about one site. It needn't be the lowest there, nor its charge the stable one. The cell has one defect for about 100 O, and a uniform background cancels any charge. Its O are matched to the perfect film's by the least movement, which also names any vacant site, and a distance from the defect is from the nearest of that site and its H. r²SCAN and LAK are meta-GGAs, and HSE06 is a screened hybrid. A shift is a core electron's binding energy, as XPS sees it, less its element's mean in the perfect cell. An initial-state shift has no hole, and is that of the depth of r²SCAN's 1s level, for the metals too. A shift with the hole comes from the cost in total energy of taking an electron from one atom's O 1s, In 3d, Ga 2p or Zn 2p shell and out of the cell, while the valence electrons relax, without spin, and the atoms and the other core electrons are held. That cost less the 1s level's depth is set against its mean over eight O, or two atoms of that metal, drawn at random from the perfect cell, and the difference is added to the initial-state shift. A defect's cell is aligned with the perfect one on the levels of the half of the atoms that lie furthest from the defect. The atoms described are any hydroxyl's O, the nearest metal to any H on metal and, where electrons are trapped, the nearby metal or pair of metals whose spheres gain most s electrons in r²SCAN. Beside an H, those must also match the metals that hold the electrons in our DFT code. If that leaves no O or no metal, the most changed one is added, which is that within 4 Å whose 1s level the defect moves most, up or down. In, Ga and Zn count as bonded to O within 2.65, 2.35 and 2.5 Å, and to H within 2.45, 2.2 and 2.25, and H to O within 1.3. An initial-state shift can have the wrong sign beside a defect: in our first 450 or so defects, r²SCAN's hole added 0.4 to 1.0 eV at a hydroxyl, and took 0.3 to 1.0 eV from a metal with trapped electrons, 0.2 ± 0.1 from a hydride's metal and 0.1 ± 0.2 from an O beside a vacancy. Beside a charged defect that was alone, with no free carriers, the shifts would be roughly 0.2 eV higher for each positive charge and lower for each negative one, which can be 100% of them, and that isn't added. The few drawn atoms leave the zero of the shifts with a hole unsure by about 0.04 eV, or 8% of a shift of 0.5 eV. In five defects' cells, a cutoff of 600 eV or four k-points moved r²SCAN's shifts by at most 0.01 eV, or 2% of their mean size. Between gases, such shifts were within about 5% of those of PySCF with all electrons, though each metal had only two or three gases. No larger cell was tried, and no second code has repeated a film. Against hydroxyls' measured O 1s shifts in eight crystalline hydroxides and oxyhydroxides, r²SCAN's were 14% (0.16 eV) off on average, mostly too small, which passes our bar of 25%. LAK's and HSE06's were 12% off. In amorphous InGaZnO₄, ZnGa₂O₄ and ZnAl₂O₄, seven separations of O 1s from a metal's line, less the same in that metal's own oxide, were 92% (0.23 eV) off in r²SCAN, which misses that bar, though the sources themselves scatter by 0.1 to 0.3 eV. The shifts of metal–metal bonds in GaSe and InSe had the right sign and were 33% too small, but are too few for a test. No shift at a vacancy or a hydride was checked. Sites with no such form, which can be most of them, give no value. Two sites that lead to one form count once, and a quantity is over those that have it in all its methods. The methods share their atoms, so they can agree on a difference that is only the sample's scatter."], "members": [{"member": "In:Ga:Zn = 1:1:1, cooled at 10 K/ps", "note": "Over 13 values, with a standard error of about 0.09. In 4, the form leaves a lasting rearrangement of the film. In 1, the form lies over another that a wider search found at its site."}, {"member": "In:Ga:Zn = 2:1:1, cooled at 10 K/ps", "note": "Over 19 values, with a standard error of about 0.07. In 4, the form leaves a lasting rearrangement of the film. In 3, the form lies over another that a wider search found at its site."}, {"member": "In:Ga:Zn = 3:1:1, cooled at 10 K/ps", "note": "Over 22 values, with a standard error of about 0.06. In 4, the form leaves a lasting rearrangement of the film. In 1, the form lies over another that a wider search found at its site. In 1, the form relaxes to another structure in HSE06.", "r²SCAN": 0.22, "LAK": 0.23, "HSE06": 0.23}, {"member": "In:Ga:Zn = 4:1:1, cooled at 10 K/ps", "note": "Over 22 values, with a standard error of about 0.06. In 6, the form leaves a lasting rearrangement of the film. In 2, the form relaxes to another structure in HSE06. In 4, the form lies over another that a wider search found at its site.", "r²SCAN": 0.22, "LAK": 0.24, "HSE06": 0.23}, {"member": "In:Ga:Zn = 10:1:1, cooled at 30 K/ps", "note": "Over 22 values, with a standard error of about 0.06. In 10, the form leaves a lasting rearrangement of the film. In 3, the form relaxes to another structure in HSE06. In 4, the form lies over another that a wider search found at its site.", "r²SCAN": 0.1, "LAK": 0.09, "HSE06": 0.1}]}, {"quantity": "the mean over a film of the In 3d shift of the nearest metal to an H on metal at charge −1, with the hole, in eV", "methods_and_checks": ["Plane-wave PAW DFT in VASP 6.6.1, with the potentials In_d, Ga_d_GW, Zn, O and H, at 450 eV, in a periodic amorphous cell of about 72 metal atoms, made self-consistent at the one k-point (¼, ¼, ¼). Each run begins with a rough one in PBEsol, which in a charged cell gives a BRMIX warning, as it starts from neutral atoms. Every run is a single point at a structure that r²SCAN relaxed in our DFT code, in a cell that a learned potential had quenched. A defect's structure is a minimum from a search about one site. It needn't be the lowest there, nor its charge the stable one. The cell has one defect for about 100 O, and a uniform background cancels any charge. Its O are matched to the perfect film's by the least movement, which also names any vacant site, and a distance from the defect is from the nearest of that site and its H. r²SCAN and LAK are meta-GGAs, and HSE06 is a screened hybrid. A shift is a core electron's binding energy, as XPS sees it, less its element's mean in the perfect cell. An initial-state shift has no hole, and is that of the depth of r²SCAN's 1s level, for the metals too. A shift with the hole comes from the cost in total energy of taking an electron from one atom's O 1s, In 3d, Ga 2p or Zn 2p shell and out of the cell, while the valence electrons relax, without spin, and the atoms and the other core electrons are held. That cost less the 1s level's depth is set against its mean over eight O, or two atoms of that metal, drawn at random from the perfect cell, and the difference is added to the initial-state shift. A defect's cell is aligned with the perfect one on the levels of the half of the atoms that lie furthest from the defect. The atoms described are any hydroxyl's O, the nearest metal to any H on metal and, where electrons are trapped, the nearby metal or pair of metals whose spheres gain most s electrons in r²SCAN. Beside an H, those must also match the metals that hold the electrons in our DFT code. If that leaves no O or no metal, the most changed one is added, which is that within 4 Å whose 1s level the defect moves most, up or down. In, Ga and Zn count as bonded to O within 2.65, 2.35 and 2.5 Å, and to H within 2.45, 2.2 and 2.25, and H to O within 1.3. An initial-state shift can have the wrong sign beside a defect: in our first 450 or so defects, r²SCAN's hole added 0.4 to 1.0 eV at a hydroxyl, and took 0.3 to 1.0 eV from a metal with trapped electrons, 0.2 ± 0.1 from a hydride's metal and 0.1 ± 0.2 from an O beside a vacancy. Beside a charged defect that was alone, with no free carriers, the shifts would be roughly 0.2 eV higher for each positive charge and lower for each negative one, which can be 100% of them, and that isn't added. The few drawn atoms leave the zero of the shifts with a hole unsure by about 0.04 eV, or 8% of a shift of 0.5 eV. In five defects' cells, a cutoff of 600 eV or four k-points moved r²SCAN's shifts by at most 0.01 eV, or 2% of their mean size. Between gases, such shifts were within about 5% of those of PySCF with all electrons, though each metal had only two or three gases. No larger cell was tried, and no second code has repeated a film. Against hydroxyls' measured O 1s shifts in eight crystalline hydroxides and oxyhydroxides, r²SCAN's were 14% (0.16 eV) off on average, mostly too small, which passes our bar of 25%. LAK's and HSE06's were 12% off. In amorphous InGaZnO₄, ZnGa₂O₄ and ZnAl₂O₄, seven separations of O 1s from a metal's line, less the same in that metal's own oxide, were 92% (0.23 eV) off in r²SCAN, which misses that bar, though the sources themselves scatter by 0.1 to 0.3 eV. The shifts of metal–metal bonds in GaSe and InSe had the right sign and were 33% too small, but are too few for a test. No shift at a vacancy or a hydride was checked. Sites with no such form, which can be most of them, give no value. Two sites that lead to one form count once, and a quantity is over those that have it in all its methods. The methods share their atoms, so they can agree on a difference that is only the sample's scatter."], "members": [{"member": "In:Ga:Zn = 1:1:1, cooled at 10 K/ps", "note": "Over 17 values, with a standard error of about 0.05. In 1, the form lies over another that a wider search found at its site. In 17, the form is of a sort that usually isn't the lowest at this charge. In 8, the form leaves a lasting rearrangement of the film.", "r²SCAN": -0.05, "LAK": -0.04, "HSE06": -0.06}, {"member": "In:Ga:Zn = 2:1:1, cooled at 10 K/ps", "note": "Over 14 values, with a standard error of about 0.06. In 4, the form leaves a lasting rearrangement of the film. In 14, the form is of a sort that usually isn't the lowest at this charge. In 1, the form relaxes to another structure in HSE06."}, {"member": "In:Ga:Zn = 3:1:1, cooled at 10 K/ps", "note": "Over 18 values, with a standard error of about 0.04. In 8, the form leaves a lasting rearrangement of the film. In 18, the form is of a sort that usually isn't the lowest at this charge. In 1, the form relaxes to another structure in HSE06.", "r²SCAN": -0.16}, {"member": "In:Ga:Zn = 4:1:1, cooled at 10 K/ps", "note": "Over 15 values, with a standard error of about 0.05. In 15, the form is of a sort that usually isn't the lowest at this charge. In 2, the form relaxes to another structure in HSE06. In 3, the form leaves a lasting rearrangement of the film.", "r²SCAN": -0.09, "LAK": -0.1, "HSE06": -0.1}, {"member": "In:Ga:Zn = 10:1:1, cooled at 30 K/ps", "note": "Over 24 values, with a standard error of about 0.05. In 24, the form is of a sort that usually isn't the lowest at this charge. In 7, the form leaves a lasting rearrangement of the film. In 2, the form relaxes to another structure in HSE06. In 1, the form lies over another that a wider search found at its site.", "r²SCAN": -0.09}]}]}